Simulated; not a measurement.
{"material": "Cd in Ag at 550 K", "family": "solutes at the grain boundaries of a chip's metals", "design": {"metal": "Ag", "solute": "Cd", "kelvin": 550}, "subject": "A solute's segregation to high-angle grain boundaries of a metal", "method": "The DFT code: r²SCAN with PAW at 420 eV and Gaussian smearing of 0.2 eV, extrapolated to none, with spin where the host is Ni, and a starting spin on solutes that may keep one. One solute lies in a cube of 108 atoms, or at one of three high-angle boundaries in a periodic bicrystal of 88 to 100. The learned potential PET-OMat (or PET-MAD, for O and F in Ni) picks up to four sites at each, and DFT relaxes them. The boundaries' widths, the harmonic vibrations and the thermal expansion come from such a potential. White and Coghlan's isotherm combines the sites. Each energy is corrected, from DFT's stress, for the strain that the cell would release if the grain could swell or the boundary widen. The boundary's stiffness is the potential's.", "check_against_measurements": {"summary": "Fourteen pairs, eleven in Cu or Ni and one each in Al, Pt and Nb, were compared with tracer diffusion, Auger spectra, microanalysis and boundary energies (among them Divinski and co-workers' on Ag, Bi, Ge and Ni in Cu), whose methods can differ by 0.3 eV, and by 0.9 for Fe in Cu. The change between two solutes, which was tested only in Cu and Ni, was 0.28 eV off, against 0.46 for predicting no change (in Cu alone, 0.27 against 0.34), with 17 of 18 large changes in the right direction, and our values were on average 0.2 eV too strong, and up to 0.5, or 0.7 for Co in Nb, a metal that isn't offered because one of our boundaries in it is unsound. The measured values were about 0.6 of ours, so the error grows with the strength, and none stronger than −1.1 eV was checked outside Fe. In Fe, which isn't offered, ten pairs did worse than predicting no change (0.55 against 0.35). Six more pairs, whose measurements are probably only bounds, came out 0.2 to 0.7 eV stronger than those, and nothing checks a solute in Ag, the deepest site or the added volume. The clean boundaries' energies, which the reports print, failed a check against hot metals (0.92 J/m² in Cu, against 0.63).", "properties": {"free energy of segregation to the boundaries": {"bar": "missed, with an error in a change of 0.28 eV on the fourteen pairs that we picked after seeing the measurements and before calculating, which is just at the bar and beats the 0.46 of predicting no change, and of 0.47 eV, with 12 of 18 large changes in the right direction, under the rules as first written, where predicting no change gives 0.39", "least_change_taken_as_resolved": "0.55 eV"}}, "failed": {"a clean boundary's energy": "an error in a change of 0.60 in the logarithm, against a bar of 0.30 and 0.50 for predicting no change"}}, "limits": "Three ordered boundaries stand for a polycrystal's. The sites fill independently, so solutes neither attract nor repel one another, beyond their own images 7 to 10 Å away. Whether the solute would dissolve or precipitate isn't tested. A site is set aside if the boundary rebuilds around it and stays so without the solute. In the small cell one grain can slide about 1 Å towards a solute. Such sites are kept, and their number is rough. A solute with no preference comes out near −0.05 eV, since the sites that are counted can make several monolayers. A solute with spin starts from one state in each cell, and no lower one is sought. In test cells of non-magnetic metals, of which only Cu's had a grain boundary, other starts lowered none by more than 0.13 eV, except Co in Au (0.7 eV).", "values": [{"property": "volume that one dissolved atom adds", "value": 2.564, "unit": "Å³"}, {"property": "free energy of segregation to the boundaries", "value": -0.09, "unit": "eV"}, {"property": "segregation energy at the deepest site that was calculated", "value": -0.148, "unit": "eV"}], "free_energy_of_segregation_eV_by_kelvin": {"400": -0.087, "500": -0.089, "600": -0.092, "700": -0.095, "800": -0.1, "900": -0.104}, "report": "Ag is fcc here, with a = 4.105 Å and a bulk modulus of 102 GPa.\nIn the grain, Cd (in place of one Ag, 12 neighbours at 2.92 Å and the next at 4.11) changes the volume by +2.56 Å³, or +15% of one Ag atom's. The learned potential PET-OMat relaxed that cell, and r²SCAN's forces on it were too small to ask for a further step.\nThe energy to move one Cd from the grain to each site, without vibrations, so that a negative one attracts it. The learned potential PET-OMat picked and first relaxed these sites, and r²SCAN in the DFT code relaxed them further wherever its forces asked for that. A site's number names a place in that clean boundary, and is the same for every solute in this metal. Its count can take in other sites that are nearly alike.\n  Σ5(210) tilt, clean 0.58 J/m² at 0 K:\n    -0.15 eV, counted as 5.3 sites/nm² (in place of one Ag, 0.0 Å from site 3, 12 neighbours at 2.99–3.10 Å and the next at 4.09)\n    -0.08 eV, counted as 10.6 sites/nm² (in place of one Ag, 0.1 Å from site 2, 11 neighbours at 2.83–3.12 Å and the next at 3.75)\n    -0.07 eV, counted as 10.6 sites/nm² (in place of one Ag, 0.0 Å from site 1, with like sites only 2.62 Å apart, 10 neighbours at 2.62–3.08 Å and the next at 3.96)\n    +0.21 eV, counted as 5.3 sites/nm² (interstitial, 10 neighbours at 2.63–3.04 Å and the next at 3.60)\n  Σ9(221) tilt, clean 0.45 J/m² at 0 K:\n    -0.02 eV, counted as 7.9 sites/nm² (in place of one Ag, 0.1 Å from site 5, with like sites only 2.90 Å apart, 11 neighbours at 2.87–3.01 Å and the next at 3.49)\n    +0.01 eV, counted as 7.9 sites/nm² (in place of one Ag, 0.1 Å from site 3, with like sites only 2.90 Å apart, 10 neighbours at 2.75–2.96 Å and the next at 3.45)\n    +0.02 eV, counted as 7.9 sites/nm² (in place of one Ag, 0.1 Å from site 7, with like sites only 2.90 Å apart, 11 neighbours at 2.85–3.00 Å and the next at 4.04)\n  Σ5(100) twist, clean 0.47 J/m² at 0 K:\n    -0.12 eV, counted as 4.7 sites/nm² (in place of one Ag, 0.0 Å from site 2, 12 neighbours at 3.00–3.05 Å and the next at 4.03)\n    -0.07 eV, counted as 19.0 sites/nm² (in place of one Ag, 0.1 Å from site 1, with like sites only 2.71 Å apart, 10 neighbours at 2.72–3.05 Å and the next at 3.59)\n    -0.03 eV, counted as 23.7 sites/nm² (in place of one Ag, 0.0 Å from site 3, with like sites only 2.85 Å apart, 12 neighbours at 2.86–3.05 Å and the next at 4.02)\nTo the three boundaries together, at 550 K and a quarter of a monolayer, the free energy of segregation is -0.09 eV. It would be -0.11 without the vibrations and thermal expansion, which are the learned potential's, on the structures that it relaxed.", "cells": [{"cell": "clean grain", "dft_version": "0.2.0", "k_mesh": [6, 6, 6], "energy_eV": -821225.5032094361, "stress_GPa": [[0.0319, -0.0, 0.0], [-0.0, 0.0319, -0.0], [0.0, -0.0, 0.0319]], "total_site_moment_bohr_magnetons": 0.0, "start_made_by": "the ideal lattice", "start_angstrom": {"symbols": ["Ag", "Ag", "Ag", "Ag", "Ag", "Ag", "Ag", "Ag", "Ag", "Ag", "Ag", "Ag", "Ag", "Ag", "Ag", "Ag", "Ag", "Ag", "Ag", "Ag", "Ag", "Ag", "Ag", "Ag", "Ag", "Ag", "Ag", "Ag", "Ag", "Ag", "Ag", "Ag", "Ag", "Ag", "Ag", "Ag", "Ag", "Ag", "Ag", "Ag", "Ag", "Ag", "Ag", "Ag", "Ag", "Ag", "Ag", "Ag", "Ag", "Ag", "Ag", "Ag", "Ag", "Ag", "Ag", "Ag", "Ag", "Ag", "Ag", "Ag", "Ag", "Ag", "Ag", "Ag", "Ag", "Ag", "Ag", "Ag", "Ag", "Ag", "Ag", "Ag", "Ag", "Ag", "Ag", "Ag", "Ag", "Ag", "Ag", "Ag", "Ag", "Ag", "Ag", "Ag", "Ag", "Ag", "Ag", "Ag", "Ag", "Ag", "Ag", "Ag", "Ag", "Ag", "Ag", "Ag", "Ag", "Ag", "Ag", "Ag", "Ag", "Ag", "Ag", "Ag", "Ag", "Ag", "Ag", "Ag"], "cell": [[12.3144, 0.0, 0.0], [0.0, 12.3144, 0.0], [0.0, 0.0, 12.3144]], "positions": [[0.0, 0.0, 0.0], [0.0, 2.0524, 2.0524], [2.0524, 0.0, 2.0524], [2.0524, 2.0524, 0.0], [0.0, 0.0, 4.1048], [0.0, 2.0524, 6.1572], [2.0524, 0.0, 6.1572], [2.0524, 2.0524, 4.1048], [0.0, 0.0, 8.2096], [0.0, 2.0524, 10.262], [2.0524, 0.0, 10.262], [2.0524, 2.0524, 8.2096], [0.0, 4.1048, 0.0], [0.0, 6.1572, 2.0524], [2.0524, 4.1048, 2.0524], [2.0524, 6.1572, 0.0], [0.0, 4.1048, 4.1048], [0.0, 6.1572, 6.1572], [2.0524, 4.1048, 6.1572], [2.0524, 6.1572, 4.1048], [0.0, 4.1048, 8.2096], [0.0, 6.1572, 10.262], [2.0524, 4.1048, 10.262], [2.0524, 6.1572, 8.2096], [0.0, 8.2096, 0.0], [0.0, 10.262, 2.0524], [2.0524, 8.2096, 2.0524], [2.0524, 10.262, 0.0], [0.0, 8.2096, 4.1048], [0.0, 10.262, 6.1572], [2.0524, 8.2096, 6.1572], [2.0524, 10.262, 4.1048], [0.0, 8.2096, 8.2096], [0.0, 10.262, 10.262], [2.0524, 8.2096, 10.262], [2.0524, 10.262, 8.2096], [4.1048, 0.0, 0.0], [4.1048, 2.0524, 2.0524], [6.1572, 0.0, 2.0524], [6.1572, 2.0524, 0.0], [4.1048, 0.0, 4.1048], [4.1048, 2.0524, 6.1572], [6.1572, 0.0, 6.1572], [6.1572, 2.0524, 4.1048], [4.1048, 0.0, 8.2096], [4.1048, 2.0524, 10.262], [6.1572, 0.0, 10.262], [6.1572, 2.0524, 8.2096], [4.1048, 4.1048, 0.0], [4.1048, 6.1572, 2.0524], [6.1572, 4.1048, 2.0524], [6.1572, 6.1572, 0.0], [4.1048, 4.1048, 4.1048], [4.1048, 6.1572, 6.1572], [6.1572, 4.1048, 6.1572], [6.1572, 6.1572, 4.1048], [4.1048, 4.1048, 8.2096], [4.1048, 6.1572, 10.262], [6.1572, 4.1048, 10.262], [6.1572, 6.1572, 8.2096], [4.1048, 8.2096, 0.0], [4.1048, 10.262, 2.0524], [6.1572, 8.2096, 2.0524], [6.1572, 10.262, 0.0], [4.1048, 8.2096, 4.1048], [4.1048, 10.262, 6.1572], [6.1572, 8.2096, 6.1572], [6.1572, 10.262, 4.1048], [4.1048, 8.2096, 8.2096], [4.1048, 10.262, 10.262], [6.1572, 8.2096, 10.262], [6.1572, 10.262, 8.2096], [8.2096, 0.0, 0.0], [8.2096, 2.0524, 2.0524], [10.262, 0.0, 2.0524], [10.262, 2.0524, 0.0], [8.2096, 0.0, 4.1048], [8.2096, 2.0524, 6.1572], [10.262, 0.0, 6.1572], [10.262, 2.0524, 4.1048], [8.2096, 0.0, 8.2096], [8.2096, 2.0524, 10.262], [10.262, 0.0, 10.262], [10.262, 2.0524, 8.2096], [8.2096, 4.1048, 0.0], [8.2096, 6.1572, 2.0524], [10.262, 4.1048, 2.0524], [10.262, 6.1572, 0.0], [8.2096, 4.1048, 4.1048], [8.2096, 6.1572, 6.1572], [10.262, 4.1048, 6.1572], [10.262, 6.1572, 4.1048], [8.2096, 4.1048, 8.2096], [8.2096, 6.1572, 10.262], [10.262, 4.1048, 10.262], [10.262, 6.1572, 8.2096], [8.2096, 8.2096, 0.0], [8.2096, 10.262, 2.0524], [10.262, 8.2096, 2.0524], [10.262, 10.262, 0.0], [8.2096, 8.2096, 4.1048], [8.2096, 10.262, 6.1572], [10.262, 8.2096, 6.1572], [10.262, 10.262, 4.1048], [8.2096, 8.2096, 8.2096], [8.2096, 10.262, 10.262], [10.262, 8.2096, 10.262], [10.262, 10.262, 8.2096]]}, "relaxed_by_dft_angstrom": {"symbols": ["Ag", "Ag", "Ag", "Ag", "Ag", "Ag", "Ag", "Ag", "Ag", "Ag", "Ag", "Ag", "Ag", "Ag", "Ag", "Ag", "Ag", "Ag", "Ag", "Ag", "Ag", "Ag", "Ag", "Ag", "Ag", "Ag", "Ag", "Ag", "Ag", "Ag", "Ag", "Ag", "Ag", "Ag", "Ag", "Ag", "Ag", "Ag", "Ag", "Ag", "Ag", "Ag", "Ag", "Ag", "Ag", "Ag", "Ag", "Ag", "Ag", "Ag", "Ag", "Ag", "Ag", "Ag", "Ag", "Ag", "Ag", "Ag", "Ag", "Ag", "Ag", "Ag", "Ag", "Ag", "Ag", "Ag", "Ag", "Ag", "Ag", "Ag", "Ag", "Ag", "Ag", "Ag", "Ag", "Ag", "Ag", "Ag", "Ag", "Ag", "Ag", "Ag", "Ag", "Ag", "Ag", "Ag", "Ag", "Ag", "Ag", "Ag", "Ag", "Ag", "Ag", "Ag", "Ag", "Ag", "Ag", "Ag", "Ag", "Ag", "Ag", "Ag", "Ag", "Ag", "Ag", "Ag", "Ag", "Ag"], "cell": [[12.3144, 0.0, 0.0], [0.0, 12.3144, 0.0], [0.0, 0.0, 12.3144]], "positions": [[0.0, 0.0, 0.0], [0.0, 2.0524, 2.0524], [2.0524, 0.0, 2.0524], [2.0524, 2.0524, 0.0], [0.0, 0.0, 4.1048], [0.0, 2.0524, 6.1572], [2.0524, 0.0, 6.1572], [2.0524, 2.0524, 4.1048], [0.0, 0.0, 8.2096], [0.0, 2.0524, 10.262], [2.0524, 0.0, 10.262], [2.0524, 2.0524, 8.2096], [0.0, 4.1048, 0.0], [0.0, 6.1572, 2.0524], [2.0524, 4.1048, 2.0524], [2.0524, 6.1572, 0.0], [0.0, 4.1048, 4.1048], [0.0, 6.1572, 6.1572], [2.0524, 4.1048, 6.1572], [2.0524, 6.1572, 4.1048], [0.0, 4.1048, 8.2096], [0.0, 6.1572, 10.262], [2.0524, 4.1048, 10.262], [2.0524, 6.1572, 8.2096], [0.0, 8.2096, 0.0], [0.0, 10.262, 2.0524], [2.0524, 8.2096, 2.0524], [2.0524, 10.262, 0.0], [0.0, 8.2096, 4.1048], [0.0, 10.262, 6.1572], [2.0524, 8.2096, 6.1572], [2.0524, 10.262, 4.1048], [0.0, 8.2096, 8.2096], [0.0, 10.262, 10.262], [2.0524, 8.2096, 10.262], [2.0524, 10.262, 8.2096], [4.1048, 0.0, 0.0], [4.1048, 2.0524, 2.0524], [6.1572, 0.0, 2.0524], [6.1572, 2.0524, 0.0], [4.1048, 0.0, 4.1048], [4.1048, 2.0524, 6.1572], [6.1572, 0.0, 6.1572], [6.1572, 2.0524, 4.1048], [4.1048, 0.0, 8.2096], [4.1048, 2.0524, 10.262], [6.1572, 0.0, 10.262], [6.1572, 2.0524, 8.2096], [4.1048, 4.1048, 0.0], [4.1048, 6.1572, 2.0524], [6.1572, 4.1048, 2.0524], [6.1572, 6.1572, 0.0], [4.1048, 4.1048, 4.1048], [4.1048, 6.1572, 6.1572], [6.1572, 4.1048, 6.1572], [6.1572, 6.1572, 4.1048], [4.1048, 4.1048, 8.2096], [4.1048, 6.1572, 10.262], [6.1572, 4.1048, 10.262], [6.1572, 6.1572, 8.2096], [4.1048, 8.2096, 0.0], [4.1048, 10.262, 2.0524], [6.1572, 8.2096, 2.0524], [6.1572, 10.262, 0.0], [4.1048, 8.2096, 4.1048], [4.1048, 10.262, 6.1572], [6.1572, 8.2096, 6.1572], [6.1572, 10.262, 4.1048], [4.1048, 8.2096, 8.2096], [4.1048, 10.262, 10.262], [6.1572, 8.2096, 10.262], [6.1572, 10.262, 8.2096], [8.2096, 0.0, 0.0], [8.2096, 2.0524, 2.0524], [10.262, 0.0, 2.0524], [10.262, 2.0524, 0.0], [8.2096, 0.0, 4.1048], [8.2096, 2.0524, 6.1572], [10.262, 0.0, 6.1572], [10.262, 2.0524, 4.1048], [8.2096, 0.0, 8.2096], [8.2096, 2.0524, 10.262], [10.262, 0.0, 10.262], [10.262, 2.0524, 8.2096], [8.2096, 4.1048, 0.0], [8.2096, 6.1572, 2.0524], [10.262, 4.1048, 2.0524], [10.262, 6.1572, 0.0], [8.2096, 4.1048, 4.1048], [8.2096, 6.1572, 6.1572], [10.262, 4.1048, 6.1572], [10.262, 6.1572, 4.1048], [8.2096, 4.1048, 8.2096], [8.2096, 6.1572, 10.262], [10.262, 4.1048, 10.262], [10.262, 6.1572, 8.2096], [8.2096, 8.2096, 0.0], [8.2096, 10.262, 2.0524], [10.262, 8.2096, 2.0524], [10.262, 10.262, 0.0], [8.2096, 8.2096, 4.1048], [8.2096, 10.262, 6.1572], [10.262, 8.2096, 6.1572], [10.262, 10.262, 4.1048], [8.2096, 8.2096, 8.2096], [8.2096, 10.262, 10.262], [10.262, 8.2096, 10.262], [10.262, 10.262, 8.2096]]}}, {"cell": "grain with one Cd", "site": "in place of one Ag, 12 neighbours at 2.92 Å and the next at 4.11", "energy_from_the_grain_eV": 0.0, "k_mesh": [6, 6, 6], "energy_eV": -821889.9373894649, "stress_GPa": [[-0.1084, 0.0, -0.0], [0.0, -0.1084, -0.0], [-0.0, -0.0, -0.1084]], "total_site_moment_bohr_magnetons": 0.0, "start_made_by": "relaxation in the learned potential PET-OMat", "start_angstrom": {"symbols": ["Cd", "Ag", "Ag", "Ag", "Ag", "Ag", "Ag", "Ag", "Ag", "Ag", "Ag", "Ag", "Ag", "Ag", "Ag", "Ag", "Ag", "Ag", "Ag", "Ag", "Ag", "Ag", "Ag", "Ag", "Ag", "Ag", "Ag", "Ag", "Ag", "Ag", "Ag", "Ag", "Ag", "Ag", "Ag", "Ag", "Ag", "Ag", "Ag", "Ag", "Ag", "Ag", "Ag", "Ag", "Ag", "Ag", "Ag", "Ag", "Ag", "Ag", "Ag", "Ag", "Ag", "Ag", "Ag", "Ag", "Ag", "Ag", "Ag", "Ag", "Ag", "Ag", "Ag", "Ag", "Ag", "Ag", "Ag", "Ag", "Ag", "Ag", "Ag", "Ag", "Ag", "Ag", "Ag", "Ag", "Ag", "Ag", "Ag", "Ag", "Ag", "Ag", "Ag", "Ag", "Ag", "Ag", "Ag", "Ag", "Ag", "Ag", "Ag", "Ag", "Ag", "Ag", "Ag", "Ag", "Ag", "Ag", "Ag", "Ag", "Ag", "Ag", "Ag", "Ag", "Ag", "Ag", "Ag", "Ag"], "cell": [[12.3144, 0.0, 0.0], [0.0, 12.3144, 0.0], [0.0, 0.0, 12.3144]], "positions": [[0.001142, 0.002503, 0.005775], [0.001142, 2.06795, 2.071222], [2.066589, 0.002503, 2.071222], [2.066589, 2.06795, 0.005775], [0.001142, 0.002503, 4.114395], [0.001142, 2.0561, 6.162975], [2.054738, 0.002503, 6.162975], [2.056336, 2.057697, 4.114629], [0.001142, 0.002503, 8.211556], [0.001142, 2.06795, 10.254728], [2.066589, 0.002503, 10.254728], [2.056336, 2.057697, 8.211321], [0.001142, 4.111123, 0.005775], [0.001142, 6.159703, 2.059372], [2.056336, 4.111357, 2.060969], [2.054738, 6.159703, 0.005775], [0.001142, 4.111404, 4.114676], [0.001142, 6.159703, 6.162975], [2.054813, 4.108824, 6.162975], [2.054813, 6.159703, 4.112096], [0.001142, 4.111404, 8.211275], [0.001142, 6.159703, 10.266578], [2.056336, 4.111357, 10.264981], [2.054813, 6.159703, 8.213854], [0.001142, 8.208284, 0.005775], [0.001142, 10.251456, 2.071222], [2.056336, 8.208049, 2.060969], [2.066589, 10.251456, 0.005775], [0.001142, 8.208003, 4.114676], [0.001142, 10.263306, 6.162975], [2.054813, 8.210582, 6.162975], [2.056336, 10.261709, 4.114629], [0.001142, 8.208003, 8.211275], [0.001142, 10.251456, 10.254728], [2.056336, 8.208049, 10.264981], [2.056336, 10.261709, 8.211321], [4.109761, 0.002503, 0.005775], [4.109995, 2.057697, 2.060969], [6.158342, 0.002503, 2.059372], [6.158342, 2.0561, 0.005775], [4.110042, 0.002503, 4.114676], [4.107462, 2.056174, 6.162975], [6.158342, 0.002503, 6.162975], [6.158342, 2.056174, 4.112096], [4.110042, 0.002503, 8.211275], [4.109995, 2.057697, 10.264981], [6.158342, 0.002503, 10.266578], [6.158342, 2.056174, 8.213854], [4.110042, 4.111404, 0.005775], [4.107462, 6.159703, 2.059446], [6.158342, 4.108824, 2.059446], [6.158342, 6.159703, 0.005775], [4.107422, 4.108784, 4.112056], [4.106733, 6.159703, 6.162975], [6.158342, 4.108095, 6.162975], [6.158342, 6.159703, 4.111367], [4.107422, 4.108784, 8.213894], [4.107462, 6.159703, 10.266504], [6.158342, 4.108824, 10.266504], [6.158342, 6.159703, 8.214584], [4.110042, 8.208003, 0.005775], [4.109995, 10.261709, 2.060969], [6.158342, 8.210582, 2.059446], [6.158342, 10.263306, 0.005775], [4.107422, 8.210622, 4.112056], [4.107462, 10.263232, 6.162975], [6.158342, 8.211312, 6.162975], [6.158342, 10.263232, 4.112096], [4.107422, 8.210622, 8.213894], [4.109995, 10.261709, 10.264981], [6.158342, 8.210582, 10.266504], [6.158342, 10.263232, 8.213854], [8.206922, 0.002503, 0.005775], [8.206688, 2.057697, 2.060969], [10.250094, 0.002503, 2.071222], [10.250094, 2.06795, 0.005775], [8.206641, 0.002503, 4.114676], [8.209221, 2.056174, 6.162975], [10.261945, 0.002503, 6.162975], [10.260348, 2.057697, 4.114629], [8.206641, 0.002503, 8.211275], [8.206688, 2.057697, 10.264981], [10.250094, 0.002503, 10.254728], [10.260348, 2.057697, 8.211321], [8.206641, 4.111404, 0.005775], [8.209221, 6.159703, 2.059446], [10.260348, 4.111357, 2.060969], [10.261945, 6.159703, 0.005775], [8.209261, 4.108784, 4.112056], [8.20995, 6.159703, 6.162975], [10.26187, 4.108824, 6.162975], [10.26187, 6.159703, 4.112096], [8.209261, 4.108784, 8.213894], [8.209221, 6.159703, 10.266504], [10.260348, 4.111357, 10.264981], [10.26187, 6.159703, 8.213854], [8.206641, 8.208003, 0.005775], [8.206688, 10.261709, 2.060969], [10.260348, 8.208049, 2.060969], [10.250094, 10.251456, 0.005775], [8.209261, 8.210622, 4.112056], [8.209221, 10.263232, 6.162975], [10.26187, 8.210582, 6.162975], [10.260348, 10.261709, 4.114629], [8.209261, 8.210622, 8.213894], [8.206688, 10.261709, 10.264981], [10.260348, 8.208049, 10.264981], [10.260348, 10.261709, 8.211321]]}, "relaxed_by_dft_angstrom": {"symbols": ["Cd", "Ag", "Ag", "Ag", "Ag", "Ag", "Ag", "Ag", "Ag", "Ag", "Ag", "Ag", "Ag", "Ag", "Ag", "Ag", "Ag", "Ag", "Ag", "Ag", "Ag", "Ag", "Ag", "Ag", "Ag", "Ag", "Ag", "Ag", "Ag", "Ag", "Ag", "Ag", "Ag", "Ag", "Ag", "Ag", "Ag", "Ag", "Ag", "Ag", "Ag", "Ag", "Ag", "Ag", "Ag", "Ag", "Ag", "Ag", "Ag", "Ag", "Ag", "Ag", "Ag", "Ag", "Ag", "Ag", "Ag", "Ag", "Ag", "Ag", "Ag", "Ag", "Ag", "Ag", "Ag", "Ag", "Ag", "Ag", "Ag", "Ag", "Ag", "Ag", "Ag", "Ag", "Ag", "Ag", "Ag", "Ag", "Ag", "Ag", "Ag", "Ag", "Ag", "Ag", "Ag", "Ag", "Ag", "Ag", "Ag", "Ag", "Ag", "Ag", "Ag", "Ag", "Ag", "Ag", "Ag", "Ag", "Ag", "Ag", "Ag", "Ag", "Ag", "Ag", "Ag", "Ag", "Ag", "Ag"], "cell": [[12.3144, 0.0, 0.0], [0.0, 12.3144, 0.0], [0.0, 0.0, 12.3144]], "positions": [[0.001142, 0.002503, 0.005775], [0.001142, 2.06795, 2.071222], [2.066589, 0.002503, 2.071222], [2.066589, 2.06795, 0.005775], [0.001142, 0.002503, 4.114395], [0.001142, 2.0561, 6.162975], [2.054739, 0.002503, 6.162975], [2.056336, 2.057697, 4.114629], [0.001142, 0.002503, 8.211556], [0.001142, 2.06795, 10.254728], [2.066589, 0.002503, 10.254728], [2.056336, 2.057697, 8.211321], [0.001142, 4.111123, 0.005775], [0.001142, 6.159703, 2.059372], [2.056336, 4.111357, 2.060969], [2.054739, 6.159703, 0.005775], [0.001142, 4.111404, 4.114676], [0.001142, 6.159703, 6.162975], [2.054813, 4.108824, 6.162975], [2.054813, 6.159703, 4.112096], [0.001142, 4.111404, 8.211275], [0.001142, 6.159703, 10.266578], [2.056336, 4.111357, 10.264981], [2.054813, 6.159703, 8.213854], [0.001142, 8.208284, 0.005775], [0.001142, 10.251456, 2.071222], [2.056336, 8.208049, 2.060969], [2.066589, 10.251456, 0.005775], [0.001142, 8.208003, 4.114676], [0.001142, 10.263306, 6.162975], [2.054813, 8.210582, 6.162975], [2.056336, 10.261709, 4.114629], [0.001142, 8.208003, 8.211275], [0.001142, 10.251456, 10.254728], [2.056336, 8.208049, 10.264981], [2.056336, 10.261709, 8.211321], [4.109761, 0.002503, 0.005775], [4.109996, 2.057697, 2.060969], [6.158342, 0.002503, 2.059372], [6.158342, 2.0561, 0.005775], [4.110042, 0.002503, 4.114676], [4.107463, 2.056174, 6.162975], [6.158342, 0.002503, 6.162975], [6.158342, 2.056174, 4.112096], [4.110042, 0.002503, 8.211275], [4.109996, 2.057697, 10.264981], [6.158342, 0.002503, 10.266578], [6.158342, 2.056174, 8.213854], [4.110042, 4.111404, 0.005775], [4.107463, 6.159703, 2.059446], [6.158342, 4.108824, 2.059446], [6.158342, 6.159703, 0.005775], [4.107423, 4.108784, 4.112056], [4.106733, 6.159703, 6.162975], [6.158342, 4.108095, 6.162975], [6.158342, 6.159703, 4.111367], [4.107423, 4.108784, 8.213894], [4.107463, 6.159703, 10.266504], [6.158342, 4.108824, 10.266504], [6.158342, 6.159703, 8.214584], [4.110042, 8.208003, 0.005775], [4.109996, 10.261709, 2.060969], [6.158342, 8.210582, 2.059446], [6.158342, 10.263306, 0.005775], [4.107423, 8.210622, 4.112056], [4.107463, 10.263232, 6.162975], [6.158342, 8.211312, 6.162975], [6.158342, 10.263232, 4.112096], [4.107423, 8.210622, 8.213894], [4.109996, 10.261709, 10.264981], [6.158342, 8.210582, 10.266504], [6.158342, 10.263232, 8.213854], [8.206922, 0.002503, 0.005775], [8.206688, 2.057697, 2.060969], [10.250095, 0.002503, 2.071222], [10.250095, 2.06795, 0.005775], [8.206641, 0.002503, 4.114676], [8.209221, 2.056174, 6.162975], [10.261945, 0.002503, 6.162975], [10.260348, 2.057697, 4.114629], [8.206641, 0.002503, 8.211275], [8.206688, 2.057697, 10.264981], [10.250095, 0.002503, 10.254728], [10.260348, 2.057697, 8.211321], [8.206641, 4.111404, 0.005775], [8.209221, 6.159703, 2.059446], [10.260348, 4.111357, 2.060969], [10.261945, 6.159703, 0.005775], [8.209261, 4.108784, 4.112056], [8.20995, 6.159703, 6.162975], [10.261871, 4.108824, 6.162975], [10.261871, 6.159703, 4.112096], [8.209261, 4.108784, 8.213894], [8.209221, 6.159703, 10.266504], [10.260348, 4.111357, 10.264981], [10.261871, 6.159703, 8.213854], [8.206641, 8.208003, 0.005775], [8.206688, 10.261709, 2.060969], [10.260348, 8.208049, 2.060969], [10.250095, 10.251456, 0.005775], [8.209261, 8.210622, 4.112056], [8.209221, 10.263232, 6.162975], [10.261871, 8.210582, 6.162975], [10.260348, 10.261709, 4.114629], [8.209261, 8.210622, 8.213894], [8.206688, 10.261709, 10.264981], [10.260348, 8.208049, 10.264981], [10.260348, 10.261709, 8.211321]]}}, {"cell": "clean Σ5(210) tilt boundary", "dft_version": "0.2.0", "k_mesh": [4, 4, 2], "energy_eV": -669141.2362920506, "stress_GPa": [[1.3057, 0.0132, -0.051], [0.0132, 1.2014, -0.0034], [-0.051, -0.0034, -0.1308]], "total_site_moment_bohr_magnetons": 0.0, "start_made_by": "relaxation in the learned potential PET-OMat", "start_angstrom": {"symbols": ["Ag", "Ag", "Ag", "Ag", "Ag", "Ag", "Ag", "Ag", "Ag", "Ag", "Ag", "Ag", "Ag", "Ag", "Ag", "Ag", "Ag", "Ag", "Ag", "Ag", "Ag", "Ag", "Ag", "Ag", "Ag", "Ag", "Ag", "Ag", "Ag", "Ag", "Ag", "Ag", "Ag", "Ag", "Ag", "Ag", "Ag", "Ag", "Ag", "Ag", "Ag", "Ag", "Ag", "Ag", "Ag", "Ag", "Ag", "Ag", "Ag", "Ag", "Ag", "Ag", "Ag", "Ag", "Ag", "Ag", "Ag", "Ag", "Ag", "Ag", "Ag", "Ag", "Ag", "Ag", "Ag", "Ag", "Ag", "Ag", "Ag", "Ag", "Ag", "Ag", "Ag", "Ag", "Ag", "Ag", "Ag", "Ag", "Ag", "Ag", "Ag", "Ag", "Ag", "Ag", "Ag", "Ag", "Ag", "Ag"], "cell": [[8.2096, 0.0, 0.0], [0.0, 9.178612, 0.0], [-2.086607, -0.99435, 21.018016]], "positions": [[4.089024, 8.256293, 16.627989], [6.142003, 0.903099, 17.234686], [4.088238, 2.681106, 18.264628], [4.086568, -0.025591, 19.234458], [6.138613, 1.785437, 20.091038], [6.138216, -0.969937, 21.029287], [2.067226, 1.858345, 0.949521], [4.119271, 3.669373, 1.806101], [4.117601, 0.962676, 2.775931], [2.063837, 2.740683, 3.805873], [2.064415, -0.023205, 4.41257], [4.09485, 1.889257, 15.314004], [6.152598, 3.696164, 14.006377], [2.047159, 0.931087, 13.394127], [4.10083, 2.707846, 12.372194], [4.102263, 0.012988, 11.399989], [2.05052, 1.821891, 10.520279], [4.103576, 3.630794, 9.64057], [4.10501, 0.935936, 8.668365], [6.158681, 2.712695, 7.646432], [2.053241, -0.052382, 7.034182], [4.11099, 1.754525, 5.726555], [6.141424, 3.666987, 16.627989], [-0.015197, 5.492405, 17.234686], [6.140638, 7.270412, 18.264628], [6.138968, 4.563715, 19.234458], [-0.018587, 6.374743, 20.091038], [-0.018984, 3.619369, 21.029287], [4.119626, 6.447651, 0.949521], [6.171671, 8.258678, 1.806101], [6.170001, 5.551982, 2.775931], [4.116237, 7.329989, 3.805873], [4.116815, 4.566101, 4.41257], [6.14725, 6.478562, 15.314004], [-0.004602, 8.28547, 14.006377], [4.099559, 5.520393, 13.394127], [6.15323, 7.297152, 12.372194], [6.154663, 4.602294, 11.399989], [4.10292, 6.411197, 10.520279], [6.155976, 8.2201, 9.64057], [6.15741, 5.525242, 8.668365], [0.001481, 7.302001, 7.646432], [4.105641, 4.536924, 7.034182], [6.16339, 6.343831, 5.726555], [-0.015776, 8.256293, 16.627989], [2.037203, 0.903099, 17.234686], [-0.016562, 2.681106, 18.264628], [-0.018232, -0.025591, 19.234458], [2.033813, 1.785437, 20.091038], [2.033416, -0.969937, 21.029287], [6.172026, 1.858345, 0.949521], [0.014471, 3.669373, 1.806101], [0.012801, 0.962676, 2.775931], [6.168637, 2.740683, 3.805873], [6.169215, -0.023205, 4.41257], [-0.00995, 1.889257, 15.314004], [2.047798, 3.696164, 14.006377], [6.151959, 0.931087, 13.394127], [-0.00397, 2.707846, 12.372194], [-0.002537, 0.012988, 11.399989], [6.15532, 1.821891, 10.520279], [-0.001224, 3.630794, 9.64057], [0.00021, 0.935936, 8.668365], [2.053881, 2.712695, 7.646432], [6.158041, -0.052382, 7.034182], [0.00619, 1.754525, 5.726555], [2.036624, 3.666987, 16.627989], [4.089603, 5.492405, 17.234686], [2.035838, 7.270412, 18.264628], [2.034168, 4.563715, 19.234458], [4.086213, 6.374743, 20.091038], [4.085816, 3.619369, 21.029287], [0.014826, 6.447651, 0.949521], [2.066871, 8.258678, 1.806101], [2.065201, 5.551982, 2.775931], [0.011437, 7.329989, 3.805873], [0.012015, 4.566101, 4.41257], [2.04245, 6.478562, 15.314004], [4.100198, 8.28547, 14.006377], [-0.005241, 5.520393, 13.394127], [2.04843, 7.297152, 12.372194], [2.049863, 4.602294, 11.399989], [-0.00188, 6.411197, 10.520279], [2.051176, 8.2201, 9.64057], [2.05261, 5.525242, 8.668365], [4.106281, 7.302001, 7.646432], [0.000841, 4.536924, 7.034182], [2.05859, 6.343831, 5.726555]]}, "relaxed_by_dft_angstrom": {"symbols": ["Ag", "Ag", "Ag", "Ag", "Ag", "Ag", "Ag", "Ag", "Ag", "Ag", "Ag", "Ag", "Ag", "Ag", "Ag", "Ag", "Ag", "Ag", "Ag", "Ag", "Ag", "Ag", "Ag", "Ag", "Ag", "Ag", "Ag", "Ag", "Ag", "Ag", "Ag", "Ag", "Ag", "Ag", "Ag", "Ag", "Ag", "Ag", "Ag", "Ag", "Ag", "Ag", "Ag", "Ag", "Ag", "Ag", "Ag", "Ag", "Ag", "Ag", "Ag", "Ag", "Ag", "Ag", "Ag", "Ag", "Ag", "Ag", "Ag", "Ag", "Ag", "Ag", "Ag", "Ag", "Ag", "Ag", "Ag", "Ag", "Ag", "Ag", "Ag", "Ag", "Ag", "Ag", "Ag", "Ag", "Ag", "Ag", "Ag", "Ag", "Ag", "Ag", "Ag", "Ag", "Ag", "Ag", "Ag", "Ag"], "cell": [[8.2096, 0.0, 0.0], [0.0, 9.178612, 0.0], [-2.086607, -0.99435, 21.018016]], "positions": [[4.089024, 8.256293, 16.627989], [6.142003, 0.903099, 17.234686], [4.088238, 2.681106, 18.264628], [4.086568, -0.025591, 19.234458], [6.138613, 1.785437, 20.091038], [6.138216, -0.969937, 21.029287], [2.067226, 1.858345, 0.949521], [4.119271, 3.669373, 1.806101], [4.117601, 0.962676, 2.775931], [2.063837, 2.740683, 3.805873], [2.064415, -0.023205, 4.41257], [4.09485, 1.889257, 15.314004], [6.152598, 3.696164, 14.006377], [2.047159, 0.931087, 13.394127], [4.10083, 2.707846, 12.372194], [4.102263, 0.012988, 11.399989], [2.05052, 1.821891, 10.520279], [4.103576, 3.630794, 9.64057], [4.10501, 0.935936, 8.668365], [6.158681, 2.712695, 7.646432], [2.053241, -0.052382, 7.034182], [4.11099, 1.754525, 5.726555], [6.141424, 3.666987, 16.627989], [-0.015197, 5.492405, 17.234686], [6.140638, 7.270412, 18.264628], [6.138968, 4.563715, 19.234458], [-0.018587, 6.374743, 20.091038], [-0.018984, 3.619369, 21.029287], [4.119626, 6.447651, 0.949521], [6.171671, 8.258679, 1.806101], [6.170001, 5.551982, 2.775931], [4.116237, 7.329989, 3.805873], [4.116815, 4.566101, 4.41257], [6.14725, 6.478563, 15.314004], [-0.004602, 8.28547, 14.006377], [4.099559, 5.520393, 13.394127], [6.15323, 7.297152, 12.372194], [6.154663, 4.602294, 11.399989], [4.10292, 6.411197, 10.520279], [6.155976, 8.2201, 9.64057], [6.15741, 5.525242, 8.668365], [0.001481, 7.302001, 7.646432], [4.105641, 4.536924, 7.034182], [6.16339, 6.343831, 5.726555], [-0.015776, 8.256293, 16.627989], [2.037203, 0.903099, 17.234686], [-0.016562, 2.681106, 18.264628], [-0.018232, -0.025591, 19.234458], [2.033813, 1.785437, 20.091038], [2.033416, -0.969937, 21.029287], [6.172026, 1.858345, 0.949521], [0.014471, 3.669373, 1.806101], [0.012801, 0.962676, 2.775931], [6.168637, 2.740683, 3.805873], [6.169215, -0.023205, 4.41257], [-0.00995, 1.889257, 15.314004], [2.047798, 3.696164, 14.006377], [6.151959, 0.931087, 13.394127], [-0.00397, 2.707846, 12.372194], [-0.002537, 0.012988, 11.399989], [6.15532, 1.821891, 10.520279], [-0.001224, 3.630794, 9.64057], [0.00021, 0.935936, 8.668365], [2.053881, 2.712695, 7.646432], [6.158041, -0.052382, 7.034182], [0.00619, 1.754525, 5.726555], [2.036624, 3.666987, 16.627989], [4.089603, 5.492405, 17.234686], [2.035838, 7.270412, 18.264628], [2.034168, 4.563715, 19.234458], [4.086213, 6.374743, 20.091038], [4.085816, 3.619369, 21.029287], [0.014826, 6.447651, 0.949521], [2.066871, 8.258679, 1.806101], [2.065201, 5.551982, 2.775931], [0.011437, 7.329989, 3.805873], [0.012015, 4.566101, 4.41257], [2.04245, 6.478563, 15.314004], [4.100198, 8.28547, 14.006377], [-0.005241, 5.520393, 13.394127], [2.04843, 7.297152, 12.372194], [2.049863, 4.602294, 11.399989], [-0.00188, 6.411197, 10.520279], [2.051176, 8.2201, 9.64057], [2.05261, 5.525242, 8.668365], [4.106281, 7.302001, 7.646432], [0.000841, 4.536924, 7.034182], [2.05859, 6.343831, 5.726555]]}}, {"cell": "Σ5(210) tilt boundary with one Cd", "site": "in place of one Ag, 0.0 Å from site 3, 12 neighbours at 2.99–3.10 Å and the next at 4.09", "energy_from_the_grain_eV": -0.148, "k_mesh": [4, 4, 2], "energy_eV": -669805.8188632408, "stress_GPa": [[1.215, 0.0132, -0.0379], [0.0132, 1.0298, -0.0018], [-0.0379, -0.0018, -0.2833]], "total_site_moment_bohr_magnetons": 0.0, "start_made_by": "relaxation in the learned potential PET-OMat", "start_angstrom": {"symbols": ["Ag", "Ag", "Ag", "Ag", "Ag", "Ag", "Ag", "Ag", "Ag", "Ag", "Ag", "Ag", "Ag", "Ag", "Ag", "Ag", "Ag", "Ag", "Ag", "Ag", "Ag", "Ag", "Ag", "Ag", "Ag", "Ag", "Ag", "Ag", "Ag", "Ag", "Ag", "Ag", "Ag", "Ag", "Ag", "Ag", "Ag", "Ag", "Ag", "Ag", "Ag", "Ag", "Ag", "Ag", "Ag", "Ag", "Ag", "Ag", "Ag", "Ag", "Ag", "Ag", "Ag", "Ag", "Ag", "Cd", "Ag", "Ag", "Ag", "Ag", "Ag", "Ag", "Ag", "Ag", "Ag", "Ag", "Ag", "Ag", "Ag", "Ag", "Ag", "Ag", "Ag", "Ag", "Ag", "Ag", "Ag", "Ag", "Ag", "Ag", "Ag", "Ag", "Ag", "Ag", "Ag", "Ag", "Ag", "Ag"], "cell": [[8.2096, 0.0, 0.0], [0.0, 9.178612, 0.0], [-2.086607, -0.99435, 21.018016]], "positions": [[4.087078, 8.2578, 16.63379], [6.127598, 0.900643, 17.274619], [4.086987, 2.685897, 18.29251], [4.086073, -0.028475, 19.248563], [6.138344, 1.788995, 20.109777], [6.137528, -0.968251, 21.038925], [2.065346, 1.861593, 0.961606], [4.117603, 3.673524, 1.816783], [4.116784, 0.967122, 2.78315], [2.062722, 2.745809, 3.81534], [2.063397, -0.01816, 4.417585], [4.095152, 1.877012, 15.320089], [6.129982, 3.703506, 14.006552], [2.060445, 0.928529, 13.366996], [4.102752, 2.709281, 12.356833], [4.10478, 0.008818, 11.395547], [2.050311, 1.824203, 10.512144], [4.10497, 3.632925, 9.635503], [4.105304, 0.937906, 8.669327], [6.158595, 2.717245, 7.644991], [2.053399, -0.048184, 7.036934], [4.112012, 1.756098, 5.730226], [6.115564, 3.674322, 16.638661], [-0.017844, 5.486306, 17.236652], [6.140472, 7.26957, 18.274638], [6.138657, 4.567193, 19.247526], [-0.019261, 6.375972, 20.099223], [-0.020188, 3.623916, 21.044781], [4.117678, 6.45155, 0.961661], [6.169696, 8.26287, 1.814544], [6.170079, 5.558631, 2.786089], [4.115511, 7.335396, 3.816732], [4.116685, 4.570573, 4.418078], [6.142642, 6.479349, 15.318292], [-0.002376, 8.275619, 14.007283], [4.100999, 5.532443, 13.386881], [6.156443, 7.294402, 12.372705], [6.155339, 4.604316, 11.398451], [4.104779, 6.411643, 10.517724], [6.159855, 8.221101, 9.641524], [6.15875, 5.528725, 8.67011], [0.002482, 7.305679, 7.649942], [4.106558, 4.544039, 7.037099], [6.163896, 6.349235, 5.732862], [-0.017532, 8.248521, 16.637615], [2.047315, 0.901252, 17.273965], [-0.018091, 2.692458, 18.283039], [-0.019686, -0.024375, 19.247207], [2.032053, 1.788658, 20.108945], [2.03148, -0.968098, 21.039198], [6.170127, 1.860698, 0.960504], [0.013294, 3.674051, 1.81758], [0.011791, 0.966729, 2.783189], [6.168388, 2.745972, 3.812851], [6.167801, -0.017167, 4.418142], [-0.010004, 1.898686, 15.31958], [2.074908, 3.701872, 14.007553], [6.142678, 0.929602, 13.368225], [-0.001881, 2.718242, 12.365776], [-0.000675, 0.013242, 11.398944], [6.158622, 1.824149, 10.512615], [0.000719, 3.634394, 9.638602], [0.001557, 0.939895, 8.667001], [2.055175, 2.717505, 7.642548], [6.158889, -0.048181, 7.038186], [0.006365, 1.758334, 5.729421], [2.057603, 3.67444, 16.63982], [4.086955, 5.504143, 17.253889], [2.032698, 7.270069, 18.27573], [2.033024, 4.567354, 19.247717], [4.085886, 6.375349, 20.103621], [4.084336, 3.624835, 21.046101], [0.014305, 6.451945, 0.961472], [2.065808, 8.262161, 1.813966], [2.064795, 5.558227, 2.786774], [0.010638, 7.336139, 3.814889], [0.010865, 4.571686, 4.418637], [2.045914, 6.478652, 15.318631], [4.1018, 8.287398, 14.010269], [-0.00341, 5.512789, 13.404737], [2.049252, 7.295126, 12.371986], [2.052422, 4.603657, 11.398972], [0.00063, 6.410324, 10.52447], [2.050726, 8.220425, 9.640865], [2.052099, 5.528366, 8.669616], [4.105848, 7.307309, 7.648203], [0.000846, 4.541251, 7.037069], [2.058324, 6.346523, 5.732477]]}, "relaxed_by_dft_angstrom": {"symbols": ["Ag", "Ag", "Ag", "Ag", "Ag", "Ag", "Ag", "Ag", "Ag", "Ag", "Ag", "Ag", "Ag", "Ag", "Ag", "Ag", "Ag", "Ag", "Ag", "Ag", "Ag", "Ag", "Ag", "Ag", "Ag", "Ag", "Ag", "Ag", "Ag", "Ag", "Ag", "Ag", "Ag", "Ag", "Ag", "Ag", "Ag", "Ag", "Ag", "Ag", "Ag", "Ag", "Ag", "Ag", "Ag", "Ag", "Ag", "Ag", "Ag", "Ag", "Ag", "Ag", "Ag", "Ag", "Ag", "Cd", "Ag", "Ag", "Ag", "Ag", "Ag", "Ag", "Ag", "Ag", "Ag", "Ag", "Ag", "Ag", "Ag", "Ag", "Ag", "Ag", "Ag", "Ag", "Ag", "Ag", "Ag", "Ag", "Ag", "Ag", "Ag", "Ag", "Ag", "Ag", "Ag", "Ag", "Ag", "Ag"], "cell": [[8.2096, 0.0, 0.0], [0.0, 9.178612, 0.0], [-2.086607, -0.99435, 21.018016]], "positions": [[4.086549, 8.252771, 16.631745], [6.129745, 0.891956, 17.267117], [4.086126, 2.681819, 18.286266], [4.085429, -0.029034, 19.249041], [6.13841, 1.787171, 20.107925], [6.137412, -0.968576, 21.038914], [2.065866, 1.862037, 0.965289], [4.117354, 3.675366, 1.818219], [4.117366, 0.972431, 2.787435], [2.064387, 2.757209, 3.824714], [2.064132, -0.009163, 4.420357], [4.094098, 1.863364, 15.319502], [6.139855, 3.694331, 14.011995], [2.059776, 0.922455, 13.370821], [4.103086, 2.710328, 12.360711], [4.103363, 0.0108, 11.394807], [2.051215, 1.824655, 10.51085], [4.105331, 3.634056, 9.637558], [4.105167, 0.940955, 8.664265], [6.158505, 2.724364, 7.635563], [2.052388, -0.043955, 7.034123], [4.111735, 1.775807, 5.729673], [6.125105, 3.663378, 16.636215], [-0.017766, 5.480155, 17.236529], [6.138845, 7.265174, 18.271247], [6.136321, 4.563467, 19.24711], [-0.019691, 6.374504, 20.097561], [-0.020257, 3.624647, 21.045108], [4.11716, 6.452102, 0.963655], [6.170526, 8.264516, 1.813796], [6.169579, 5.563306, 2.789825], [4.116213, 7.346112, 3.822858], [4.117235, 4.579838, 4.421447], [6.146065, 6.461319, 15.319755], [-0.001498, 8.272997, 14.011913], [4.10194, 5.521268, 13.398555], [6.155772, 7.293752, 12.374847], [6.15495, 4.602754, 11.398633], [4.10445, 6.410608, 10.519857], [6.158387, 8.221216, 9.643412], [6.158926, 5.529882, 8.667453], [0.000959, 7.313131, 7.644178], [4.104911, 4.548459, 7.033417], [6.164832, 6.365596, 5.732042], [-0.017769, 8.244125, 16.634575], [2.043816, 0.892261, 17.266639], [-0.018821, 2.688959, 18.285215], [-0.01914, -0.026841, 19.247442], [2.031891, 1.787105, 20.108214], [2.031917, -0.969044, 21.038826], [6.170805, 1.862242, 0.965127], [0.013687, 3.675193, 1.818023], [0.012658, 0.972416, 2.78729], [6.169083, 2.756239, 3.823785], [6.169565, -0.009285, 4.419869], [-0.010807, 1.870642, 15.320515], [2.065763, 3.693847, 14.011651], [6.145113, 0.922552, 13.371264], [-0.001653, 2.717391, 12.362924], [-0.001363, 0.013505, 11.397268], [6.157219, 1.824582, 10.510627], [5.6e-05, 3.635066, 9.638215], [0.000442, 0.940824, 8.665474], [2.053466, 2.724059, 7.635892], [6.158416, -0.043622, 7.033791], [0.007473, 1.775461, 5.729307], [2.048766, 3.663936, 16.635997], [4.087561, 5.49148, 17.237818], [2.033631, 7.264829, 18.271126], [2.034584, 4.563379, 19.24693], [4.085205, 6.373821, 20.099923], [4.084525, 3.623399, 21.046613], [0.014572, 6.452168, 0.963778], [2.065314, 8.264594, 1.813544], [2.064953, 5.562395, 2.79022], [0.01226, 7.346661, 3.822572], [0.011416, 4.579979, 4.420912], [2.041922, 6.46117, 15.319829], [4.102668, 8.282323, 14.013727], [-0.00255, 5.508939, 13.402935], [2.050125, 7.293524, 12.374661], [2.051944, 4.602647, 11.398366], [-0.00097, 6.411265, 10.522546], [2.051687, 8.22122, 9.6438], [2.051932, 5.529818, 8.668248], [4.106136, 7.312981, 7.643167], [0.001592, 4.548007, 7.032867], [2.058888, 6.365752, 5.732031]]}}, {"cell": "Σ5(210) tilt boundary with one Cd", "site": "in place of one Ag, 0.1 Å from site 2, 11 neighbours at 2.83–3.12 Å and the next at 3.75", "energy_from_the_grain_eV": -0.078, "k_mesh": [4, 4, 2], "energy_eV": -669805.7484966199, "stress_GPa": [[1.1839, 0.0148, -0.0407], [0.0148, 1.0112, -0.0443], [-0.0407, -0.0443, -0.2522]], "total_site_moment_bohr_magnetons": 0.0, "start_made_by": "relaxation in the learned potential PET-OMat", "start_angstrom": {"symbols": ["Ag", "Ag", "Ag", "Ag", "Ag", "Ag", "Ag", "Ag", "Ag", "Ag", "Ag", "Ag", "Ag", "Ag", "Ag", "Ag", "Ag", "Ag", "Ag", "Ag", "Ag", "Ag", "Ag", "Ag", "Ag", "Ag", "Ag", "Ag", "Ag", "Ag", "Ag", "Ag", "Ag", "Ag", "Ag", "Ag", "Ag", "Ag", "Ag", "Ag", "Ag", "Ag", "Ag", "Ag", "Ag", "Ag", "Ag", "Ag", "Ag", "Ag", "Ag", "Ag", "Ag", "Ag", "Ag", "Ag", "Ag", "Cd", "Ag", "Ag", "Ag", "Ag", "Ag", "Ag", "Ag", "Ag", "Ag", "Ag", "Ag", "Ag", "Ag", "Ag", "Ag", "Ag", "Ag", "Ag", "Ag", "Ag", "Ag", "Ag", "Ag", "Ag", "Ag", "Ag", "Ag", "Ag", "Ag", "Ag"], "cell": [[8.2096, 0.0, 0.0], [0.0, 9.178612, 0.0], [-2.086607, -0.99435, 21.018016]], "positions": [[4.08861, 8.273252, 16.634793], [6.139861, 0.918559, 17.247126], [4.086465, 2.698526, 18.279019], [4.086844, -0.011439, 19.241535], [6.137933, 1.799294, 20.101082], [6.136892, -0.957329, 21.034936], [2.065929, 1.870132, 0.957418], [4.118753, 3.680468, 1.812035], [4.118052, 0.972779, 2.780297], [2.063359, 2.749437, 3.813169], [2.064899, -0.01484, 4.413411], [4.059324, 1.914263, 15.345243], [6.154009, 3.715374, 14.014658], [2.047595, 0.93473, 13.391675], [4.102332, 2.706323, 12.371776], [4.098334, 0.000151, 11.400886], [2.052087, 1.811006, 10.519089], [4.105418, 3.619496, 9.637488], [4.104731, 0.926577, 8.670941], [6.15878, 2.706812, 7.638772], [2.053418, -0.057099, 7.033074], [4.110664, 1.751084, 5.729548], [6.138883, 3.677023, 16.63734], [-0.021907, 5.506747, 17.240571], [6.139547, 7.285021, 18.27193], [6.138514, 4.579057, 19.243591], [-0.019102, 6.388801, 20.096733], [-0.020108, 3.633428, 21.038707], [4.119094, 6.460155, 0.957434], [6.170364, 8.269676, 1.811532], [6.170737, 5.562447, 2.781541], [4.116351, 7.339011, 3.813065], [4.1173, 4.574496, 4.415999], [6.145695, 6.485243, 15.318712], [0.043266, 8.252033, 14.012139], [4.095338, 5.508169, 13.388994], [6.154918, 7.283148, 12.38832], [6.155301, 4.593418, 11.396972], [4.110421, 6.400354, 10.516866], [6.157525, 8.209297, 9.643912], [6.157237, 5.516341, 8.664762], [0.002154, 7.294534, 7.64523], [4.101926, 4.530616, 7.03594], [6.162984, 6.342883, 5.729229], [-0.019106, 8.273877, 16.63495], [2.035429, 0.915317, 17.259027], [-0.017104, 2.698853, 18.27918], [-0.019409, -0.011415, 19.242746], [2.033499, 1.799015, 20.102206], [2.033226, -0.957208, 21.033758], [6.171193, 1.869222, 0.957476], [0.013859, 3.680559, 1.812881], [0.011883, 0.972234, 2.781338], [6.168864, 2.749309, 3.813977], [6.168618, -0.015005, 4.417691], [0.02525, 1.915766, 15.344331], [2.050612, 3.696874, 14.014056], [6.153173, 0.905418, 13.496923], [-0.002149, 2.707467, 12.371392], [0.004075, 0.000999, 11.401276], [6.155984, 1.812231, 10.513306], [-0.000684, 3.619599, 9.638578], [0.000878, 0.927167, 8.670276], [2.053628, 2.704711, 7.64654], [6.157628, -0.059751, 7.039026], [0.007438, 1.751692, 5.729701], [2.035061, 3.687424, 16.640553], [4.092094, 5.507543, 17.242562], [2.034486, 7.281911, 18.270003], [2.03322, 4.580125, 19.244396], [4.08612, 6.388031, 20.097569], [4.085059, 3.633089, 21.038017], [0.01408, 6.460345, 0.957712], [2.06636, 8.269695, 1.809061], [2.065378, 5.563153, 2.781962], [0.011352, 7.339518, 3.813357], [0.011922, 4.574789, 4.415998], [2.043156, 6.46639, 15.326929], [4.054547, 8.252731, 14.011414], [0.002437, 5.507536, 13.390086], [2.049698, 7.274054, 12.346796], [2.05172, 4.58669, 11.394712], [-0.006509, 6.399787, 10.517861], [2.051531, 8.208317, 9.632309], [2.052536, 5.516605, 8.670506], [4.105033, 7.294616, 7.645595], [0.002867, 4.530331, 7.035626], [2.058578, 6.342226, 5.728693]]}, "relaxed_by_dft_angstrom": {"symbols": ["Ag", "Ag", "Ag", "Ag", "Ag", "Ag", "Ag", "Ag", "Ag", "Ag", "Ag", "Ag", "Ag", "Ag", "Ag", "Ag", "Ag", "Ag", "Ag", "Ag", "Ag", "Ag", "Ag", "Ag", "Ag", "Ag", "Ag", "Ag", "Ag", "Ag", "Ag", "Ag", "Ag", "Ag", "Ag", "Ag", "Ag", "Ag", "Ag", "Ag", "Ag", "Ag", "Ag", "Ag", "Ag", "Ag", "Ag", "Ag", "Ag", "Ag", "Ag", "Ag", "Ag", "Ag", "Ag", "Ag", "Ag", "Cd", "Ag", "Ag", "Ag", "Ag", "Ag", "Ag", "Ag", "Ag", "Ag", "Ag", "Ag", "Ag", "Ag", "Ag", "Ag", "Ag", "Ag", "Ag", "Ag", "Ag", "Ag", "Ag", "Ag", "Ag", "Ag", "Ag", "Ag", "Ag", "Ag", "Ag"], "cell": [[8.2096, 0.0, 0.0], [0.0, 9.178612, 0.0], [-2.086607, -0.99435, 21.018016]], "positions": [[4.08861, 8.273252, 16.634793], [6.139861, 0.918559, 17.247126], [4.086465, 2.698526, 18.279019], [4.086844, -0.011439, 19.241535], [6.137933, 1.799294, 20.101082], [6.136892, -0.957329, 21.034936], [2.065929, 1.870132, 0.957418], [4.118753, 3.680468, 1.812035], [4.118052, 0.972779, 2.780297], [2.063359, 2.749437, 3.813169], [2.064899, -0.01484, 4.413411], [4.059324, 1.914263, 15.345243], [6.154009, 3.715374, 14.014658], [2.047595, 0.93473, 13.391675], [4.102332, 2.706323, 12.371776], [4.098334, 0.000151, 11.400886], [2.052087, 1.811006, 10.519089], [4.105418, 3.619496, 9.637488], [4.104731, 0.926577, 8.670941], [6.15878, 2.706812, 7.638772], [2.053418, -0.057099, 7.033074], [4.110664, 1.751084, 5.729548], [6.138883, 3.677023, 16.63734], [-0.021907, 5.506747, 17.240571], [6.139547, 7.285021, 18.27193], [6.138514, 4.579057, 19.243591], [-0.019102, 6.388801, 20.096733], [-0.020108, 3.633428, 21.038707], [4.119094, 6.460155, 0.957434], [6.170364, 8.269676, 1.811532], [6.170737, 5.562447, 2.781541], [4.116351, 7.339011, 3.813065], [4.1173, 4.574496, 4.415999], [6.145695, 6.485243, 15.318712], [0.043266, 8.252033, 14.012139], [4.095338, 5.508169, 13.388994], [6.154918, 7.283148, 12.38832], [6.155301, 4.593418, 11.396972], [4.110421, 6.400354, 10.516866], [6.157525, 8.209297, 9.643912], [6.157237, 5.516341, 8.664762], [0.002154, 7.294534, 7.64523], [4.101926, 4.530616, 7.03594], [6.162984, 6.342883, 5.729229], [-0.019106, 8.273877, 16.63495], [2.035429, 0.915317, 17.259027], [-0.017104, 2.698853, 18.27918], [-0.019409, -0.011415, 19.242746], [2.033499, 1.799015, 20.102206], [2.033226, -0.957208, 21.033758], [6.171193, 1.869222, 0.957476], [0.013859, 3.680559, 1.812881], [0.011883, 0.972234, 2.781338], [6.168864, 2.749309, 3.813977], [6.168618, -0.015005, 4.417691], [0.02525, 1.915766, 15.344331], [2.050612, 3.696874, 14.014056], [6.153173, 0.905418, 13.496923], [-0.002149, 2.707467, 12.371392], [0.004075, 0.000999, 11.401276], [6.155984, 1.812231, 10.513306], [-0.000684, 3.619599, 9.638578], [0.000878, 0.927167, 8.670276], [2.053628, 2.704711, 7.64654], [6.157628, -0.059751, 7.039026], [0.007438, 1.751692, 5.729701], [2.035061, 3.687424, 16.640553], [4.092094, 5.507543, 17.242562], [2.034486, 7.281911, 18.270003], [2.03322, 4.580125, 19.244396], [4.08612, 6.388031, 20.097569], [4.085059, 3.633089, 21.038017], [0.01408, 6.460345, 0.957712], [2.06636, 8.269695, 1.809061], [2.065378, 5.563153, 2.781962], [0.011352, 7.339518, 3.813357], [0.011922, 4.574789, 4.415998], [2.043156, 6.46639, 15.326929], [4.054547, 8.252731, 14.011414], [0.002437, 5.507536, 13.390086], [2.049698, 7.274054, 12.346796], [2.05172, 4.58669, 11.394712], [-0.006509, 6.399787, 10.517861], [2.051531, 8.208317, 9.632309], [2.052536, 5.516605, 8.670506], [4.105033, 7.294616, 7.645595], [0.002867, 4.530331, 7.035626], [2.058578, 6.342226, 5.728693]]}}, {"cell": "Σ5(210) tilt boundary with one Cd", "site": "in place of one Ag, 0.0 Å from site 1, with like sites only 2.62 Å apart, 10 neighbours at 2.62–3.08 Å and the next at 3.96", "energy_from_the_grain_eV": -0.069, "k_mesh": [4, 4, 2], "energy_eV": -669805.7398833712, "stress_GPa": [[1.2201, 0.0151, -0.0369], [0.0151, 1.0089, 0.0272], [-0.0369, 0.0272, -0.2619]], "total_site_moment_bohr_magnetons": 0.0, "start_made_by": "relaxation in the learned potential PET-OMat", "start_angstrom": {"symbols": ["Ag", "Ag", "Ag", "Ag", "Ag", "Ag", "Ag", "Ag", "Ag", "Ag", "Ag", "Ag", "Ag", "Ag", "Ag", "Ag", "Ag", "Ag", "Ag", "Ag", "Ag", "Ag", "Ag", "Ag", "Ag", "Ag", "Ag", "Ag", "Ag", "Ag", "Ag", "Ag", "Ag", "Ag", "Ag", "Ag", "Ag", "Ag", "Ag", "Ag", "Ag", "Ag", "Ag", "Ag", "Ag", "Ag", "Ag", "Ag", "Ag", "Ag", "Ag", "Ag", "Ag", "Ag", "Ag", "Ag", "Ag", "Ag", "Ag", "Ag", "Ag", "Ag", "Ag", "Ag", "Ag", "Ag", "Ag", "Ag", "Ag", "Ag", "Ag", "Ag", "Ag", "Ag", "Ag", "Ag", "Ag", "Ag", "Cd", "Ag", "Ag", "Ag", "Ag", "Ag", "Ag", "Ag", "Ag", "Ag"], "cell": [[8.2096, 0.0, 0.0], [0.0, 9.178612, 0.0], [-2.086607, -0.99435, 21.018016]], "positions": [[4.085765, 8.230714, 16.677559], [6.139559, 0.889308, 17.239393], [4.087265, 2.666771, 18.27287], [4.086283, -0.029539, 19.260855], [6.138913, 1.778505, 20.101097], [6.138588, -0.974734, 21.043957], [2.065997, 1.855519, 0.9593], [4.118073, 3.667808, 1.81237], [4.116724, 0.963599, 2.784762], [2.063283, 2.74216, 3.812632], [2.064556, -0.021614, 4.418302], [4.094824, 1.920914, 15.322033], [6.159984, 3.715628, 14.01177], [2.024066, 0.964269, 13.379417], [4.102257, 2.72473, 12.372972], [4.103841, 0.029221, 11.395798], [2.050626, 1.835667, 10.514079], [4.104596, 3.640483, 9.639131], [4.105361, 0.947481, 8.666423], [6.159238, 2.724439, 7.643331], [2.053105, -0.041667, 7.037038], [4.111171, 1.758528, 5.729685], [6.142107, 3.653322, 16.635032], [-0.017064, 5.476125, 17.257813], [6.147111, 7.258606, 18.28648], [6.138338, 4.552651, 19.24382], [-0.019071, 6.365619, 20.109069], [-0.019932, 3.613004, 21.036941], [4.120083, 6.443029, 0.957387], [6.170479, 8.256176, 1.814189], [6.17022, 5.550757, 2.781048], [4.116404, 7.331025, 3.811809], [4.116467, 4.568071, 4.41613], [6.165996, 6.44997, 15.336393], [-0.003607, 8.297177, 14.01596], [4.101624, 5.522581, 13.393468], [6.16237, 7.306833, 12.368231], [6.154969, 4.614803, 11.398881], [4.104334, 6.421546, 10.516884], [6.157756, 8.232115, 9.639919], [6.156417, 5.53569, 8.667155], [0.001723, 7.313143, 7.645294], [4.104712, 4.547459, 7.036055], [6.163112, 6.348923, 5.729172], [-0.016511, 8.241939, 16.639192], [2.035337, 0.890493, 17.239798], [-0.018011, 2.667837, 18.273672], [-0.019292, -0.033175, 19.245503], [2.032305, 1.778148, 20.100133], [2.03123, -0.974021, 21.044742], [6.170895, 1.856493, 0.965509], [0.014193, 3.668052, 1.812865], [0.013001, 0.963096, 2.784813], [6.168809, 2.742828, 3.815009], [6.168747, -0.02153, 4.417029], [-0.010137, 1.89487, 15.320093], [2.044245, 3.716318, 14.012637], [6.177809, 0.964524, 13.377711], [-0.00202, 2.736451, 12.361621], [-0.001216, 0.025348, 11.400048], [6.157629, 1.835741, 10.513918], [0.000293, 3.64285, 9.636142], [0.000564, 0.947039, 8.667377], [2.053371, 2.724167, 7.643424], [6.158183, -0.042118, 7.036541], [0.006994, 1.759466, 5.729416], [2.031931, 3.65356, 16.635978], [4.087243, 5.471586, 17.25254], [2.026768, 7.258723, 18.288366], [2.033388, 4.552089, 19.243377], [4.08591, 6.367995, 20.100484], [4.084771, 3.613059, 21.03505], [0.01284, 6.443121, 0.95779], [2.065964, 8.256011, 1.816694], [2.065587, 5.551793, 2.780911], [0.011072, 7.33149, 3.811485], [0.012571, 4.568742, 4.414956], [2.022587, 6.448485, 15.336761], [4.102382, 8.315757, 14.042645], [-0.004358, 5.535878, 13.388657], [2.042587, 7.306678, 12.368703], [2.052222, 4.614787, 11.398851], [-0.000249, 6.420925, 10.512489], [2.0515, 8.232026, 9.640411], [2.053679, 5.536602, 8.666917], [4.105689, 7.313277, 7.644787], [0.000495, 4.548807, 7.034175], [2.058604, 6.348273, 5.728725]]}, "relaxed_by_dft_angstrom": {"symbols": ["Ag", "Ag", "Ag", "Ag", "Ag", "Ag", "Ag", "Ag", "Ag", "Ag", "Ag", "Ag", "Ag", "Ag", "Ag", "Ag", "Ag", "Ag", "Ag", "Ag", "Ag", "Ag", "Ag", "Ag", "Ag", "Ag", "Ag", "Ag", "Ag", "Ag", "Ag", "Ag", "Ag", "Ag", "Ag", "Ag", "Ag", "Ag", "Ag", "Ag", "Ag", "Ag", "Ag", "Ag", "Ag", "Ag", "Ag", "Ag", "Ag", "Ag", "Ag", "Ag", "Ag", "Ag", "Ag", "Ag", "Ag", "Ag", "Ag", "Ag", "Ag", "Ag", "Ag", "Ag", "Ag", "Ag", "Ag", "Ag", "Ag", "Ag", "Ag", "Ag", "Ag", "Ag", "Ag", "Ag", "Ag", "Ag", "Cd", "Ag", "Ag", "Ag", "Ag", "Ag", "Ag", "Ag", "Ag", "Ag"], "cell": [[8.2096, 0.0, 0.0], [0.0, 9.178612, 0.0], [-2.086607, -0.99435, 21.018016]], "positions": [[4.086642, 8.223941, 16.66495], [6.139761, 0.879536, 17.236016], [4.086575, 2.662838, 18.272404], [4.085498, -0.034162, 19.257342], [6.138513, 1.776144, 20.098602], [6.139047, -0.974479, 21.042474], [2.06636, 1.85499, 0.961586], [4.118076, 3.668976, 1.813263], [4.117497, 0.966977, 2.788019], [2.064711, 2.75107, 3.820008], [2.064584, -0.015135, 4.42028], [4.093296, 1.890087, 15.323366], [6.157554, 3.707945, 14.017019], [2.030241, 0.955842, 13.379935], [4.102197, 2.724742, 12.374131], [4.103084, 0.028503, 11.39566], [2.051993, 1.836864, 10.512766], [4.104527, 3.643914, 9.642315], [4.104917, 0.951549, 8.664043], [6.157992, 2.732222, 7.635669], [2.053842, -0.035633, 7.033321], [4.112359, 1.777656, 5.728571], [6.139874, 3.644399, 16.63388], [-0.016967, 5.466167, 17.244693], [6.145567, 7.252617, 18.283847], [6.138376, 4.549088, 19.244644], [-0.019213, 6.362826, 20.106764], [-0.019668, 3.612285, 21.038225], [4.120346, 6.443951, 0.961875], [6.170814, 8.25862, 1.813881], [6.170052, 5.55542, 2.786611], [4.117515, 7.341167, 3.819317], [4.116342, 4.575026, 4.419397], [6.161145, 6.43808, 15.334052], [-0.002498, 8.296332, 14.017656], [4.101765, 5.519592, 13.399302], [6.161904, 7.307355, 12.370988], [6.154673, 4.615417, 11.400699], [4.103886, 6.422619, 10.519217], [6.157284, 8.232877, 9.641911], [6.155958, 5.537996, 8.666952], [0.000532, 7.321292, 7.636263], [4.10561, 4.554135, 7.032625], [6.162751, 6.366984, 5.729251], [-0.017719, 8.231893, 16.63591], [2.034708, 0.879558, 17.235711], [-0.018149, 2.662999, 18.270292], [-0.018851, -0.037466, 19.244462], [2.032503, 1.77637, 20.098671], [2.030874, -0.974546, 21.042852], [6.170939, 1.856899, 0.966092], [0.01377, 3.668799, 1.8126], [0.013189, 0.967011, 2.787654], [6.169126, 2.751543, 3.821939], [6.169539, -0.015104, 4.419647], [-0.010897, 1.875881, 15.320344], [2.046781, 3.708888, 14.017225], [6.173785, 0.955969, 13.378093], [-0.001988, 2.735151, 12.365381], [-0.001715, 0.026085, 11.39667], [6.155554, 1.837173, 10.512517], [-0.000103, 3.643105, 9.638806], [0.000147, 0.949297, 8.663592], [2.05338, 2.732356, 7.635536], [6.15654, -0.034984, 7.033027], [0.0065, 1.775576, 5.727895], [2.035209, 3.644284, 16.634034], [4.08741, 5.462788, 17.245329], [2.027258, 7.253072, 18.284437], [2.033674, 4.549437, 19.244819], [4.085539, 6.366327, 20.099506], [4.085027, 3.612824, 21.037953], [0.012147, 6.443794, 0.961856], [2.065782, 8.257771, 1.816144], [2.065335, 5.556387, 2.78545], [0.011686, 7.340687, 3.821821], [0.013079, 4.574138, 4.418555], [2.026296, 6.439436, 15.334467], [4.10335, 8.310138, 14.041995], [-0.003386, 5.530592, 13.399231], [2.043295, 7.307761, 12.371238], [2.051045, 4.615758, 11.400563], [-0.001161, 6.420816, 10.512723], [2.052282, 8.232722, 9.642099], [2.053783, 5.538307, 8.666143], [4.105985, 7.320499, 7.641132], [4e-05, 4.555622, 7.031825], [2.06132, 6.367049, 5.729826]]}}, {"cell": "Σ5(210) tilt boundary with one Cd", "site": "interstitial, 10 neighbours at 2.63–3.04 Å and the next at 3.60", "energy_from_the_grain_eV": 0.209, "k_mesh": [4, 4, 2], "energy_eV": -677409.3271807361, "stress_GPa": [[0.2169, 0.0183, -0.0332], [0.0183, -0.1331, 0.0859], [-0.0332, 0.0859, -1.4046]], "total_site_moment_bohr_magnetons": 0.0, "start_made_by": "relaxation in the learned potential PET-OMat", "start_angstrom": {"symbols": ["Ag", "Ag", "Ag", "Ag", "Ag", "Ag", "Ag", "Ag", "Ag", "Ag", "Ag", "Ag", "Ag", "Ag", "Ag", "Ag", "Ag", "Ag", "Ag", "Ag", "Ag", "Ag", "Ag", "Ag", "Ag", "Ag", "Ag", "Ag", "Ag", "Ag", "Ag", "Ag", "Ag", "Ag", "Ag", "Ag", "Ag", "Ag", "Ag", "Ag", "Ag", "Ag", "Ag", "Ag", "Ag", "Ag", "Ag", "Ag", "Ag", "Ag", "Ag", "Ag", "Ag", "Ag", "Ag", "Ag", "Ag", "Ag", "Ag", "Ag", "Ag", "Ag", "Ag", "Ag", "Ag", "Ag", "Ag", "Ag", "Ag", "Ag", "Ag", "Ag", "Ag", "Ag", "Ag", "Ag", "Ag", "Ag", "Ag", "Ag", "Ag", "Ag", "Ag", "Ag", "Ag", "Ag", "Ag", "Ag", "Cd"], "cell": [[8.2096, 0.0, 0.0], [0.0, 9.178612, 0.0], [-2.086607, -0.99435, 21.018016]], "positions": [[4.081181, 8.040212, 16.650643], [6.143137, 0.716706, 17.319006], [4.080915, 2.543885, 18.312664], [4.079555, -0.169241, 19.2595], [6.121675, 1.656901, 20.132721], [6.13512, -1.064608, 21.085743], [2.060221, 1.765219, 0.983395], [4.120862, 3.58517, 1.84063], [4.110659, 0.898106, 2.807234], [2.058706, 2.68522, 3.81345], [2.05634, -0.079986, 4.421412], [4.085625, 1.556607, 15.46601], [6.518896, 3.806673, 14.025411], [2.063983, 1.072134, 13.387293], [4.093542, 2.909438, 12.492578], [4.094086, 0.186418, 11.413631], [2.087423, 1.963974, 10.49974], [4.094878, 3.7941, 9.672934], [4.094239, 1.08981, 8.648056], [6.146562, 2.87024, 7.62839], [2.036575, 0.12274, 7.01633], [4.101648, 1.799283, 5.725731], [6.211827, 3.477074, 16.702305], [-0.023006, 5.374092, 17.264672], [6.164079, 7.149807, 18.334979], [6.173665, 4.429808, 19.321892], [-0.026951, 6.260042, 20.158747], [-0.024854, 3.504486, 21.106744], [4.105674, 6.36087, 1.01128], [6.163983, 8.187809, 1.868505], [6.156589, 5.48275, 2.795231], [4.109403, 7.27428, 3.835117], [4.11437, 4.506475, 4.438492], [6.166225, 6.498446, 15.261988], [-0.010196, 8.459847, 14.007135], [4.094528, 5.766527, 12.95077], [6.161431, 7.518447, 12.27861], [6.19163, 4.737519, 11.364512], [4.095297, 6.613683, 10.335828], [6.145105, 8.389968, 9.58456], [6.159089, 5.67782, 8.621914], [-0.007655, 7.460354, 7.557183], [4.096184, 4.674569, 7.051143], [6.15707, 6.359624, 5.705731], [-0.022481, 8.108421, 16.623213], [2.021155, 0.718328, 17.318462], [-0.02196, 2.527802, 18.367656], [-0.024476, -0.166285, 19.27512], [2.037483, 1.658902, 20.137967], [2.021477, -1.065384, 21.085554], [6.162737, 1.762376, 0.973563], [-0.004286, 3.581029, 1.824424], [0.004673, 0.90172, 2.808895], [6.157905, 2.681054, 3.812747], [6.162158, -0.075414, 4.436414], [-0.018161, 1.779323, 15.407753], [1.661002, 3.803987, 14.023227], [6.119158, 1.071778, 13.389851], [-0.014229, 2.74761, 12.193143], [-0.009802, 0.127007, 11.353496], [6.101773, 1.962552, 10.497275], [-0.009126, 3.771957, 9.579552], [-0.005522, 1.091805, 8.663427], [2.048352, 2.868122, 7.627556], [6.158224, 0.127225, 7.027706], [-0.002105, 1.811907, 5.727741], [1.955229, 3.480236, 16.701519], [4.079143, 5.384728, 17.630105], [1.99709, 7.15128, 18.336717], [1.98463, 4.431453, 19.321788], [4.080167, 6.288991, 20.231892], [4.076514, 3.522002, 21.060724], [0.012577, 6.35757, 1.01405], [2.058151, 8.180034, 1.844661], [2.063516, 5.481909, 2.812813], [0.0024, 7.274055, 3.82982], [-0.001054, 4.504621, 4.402989], [2.006631, 6.494768, 15.265614], [4.091075, 8.337009, 14.007321], [-0.013231, 5.810469, 13.214452], [2.026362, 7.516824, 12.276527], [1.99662, 4.737398, 11.365797], [-0.009283, 6.575197, 10.409356], [2.046483, 8.391054, 9.58019], [2.034207, 5.677542, 8.623232], [4.099104, 7.465253, 7.520742], [-0.006538, 4.680552, 7.003872], [2.048472, 6.360907, 5.708396], [4.087401, 4.342124, 15.171091]]}, "relaxed_by_dft_angstrom": {"symbols": ["Ag", "Ag", "Ag", "Ag", "Ag", "Ag", "Ag", "Ag", "Ag", "Ag", "Ag", "Ag", "Ag", "Ag", "Ag", "Ag", "Ag", "Ag", "Ag", "Ag", "Ag", "Ag", "Ag", "Ag", "Ag", "Ag", "Ag", "Ag", "Ag", "Ag", "Ag", "Ag", "Ag", "Ag", "Ag", "Ag", "Ag", "Ag", "Ag", "Ag", "Ag", "Ag", "Ag", "Ag", "Ag", "Ag", "Ag", "Ag", "Ag", "Ag", "Ag", "Ag", "Ag", "Ag", "Ag", "Ag", "Ag", "Ag", "Ag", "Ag", "Ag", "Ag", "Ag", "Ag", "Ag", "Ag", "Ag", "Ag", "Ag", "Ag", "Ag", "Ag", "Ag", "Ag", "Ag", "Ag", "Ag", "Ag", "Ag", "Ag", "Ag", "Ag", "Ag", "Ag", "Ag", "Ag", "Ag", "Ag", "Cd"], "cell": [[8.2096, 0.0, 0.0], [0.0, 9.178612, 0.0], [-2.086607, -0.99435, 21.018016]], "positions": [[4.081577, 8.030677, 16.648604], [6.138786, 0.711628, 17.310683], [4.080448, 2.543597, 18.305957], [4.078722, -0.167852, 19.258963], [6.117715, 1.657084, 20.133907], [6.132697, -1.066775, 21.087108], [2.060367, 1.764988, 0.984777], [4.121325, 3.584438, 1.838171], [4.110987, 0.897867, 2.812846], [2.059412, 2.688531, 3.815281], [2.058557, -0.078722, 4.428168], [4.084858, 1.534914, 15.462552], [6.518592, 3.806351, 14.024052], [2.069159, 1.066572, 13.391307], [4.093476, 2.906037, 12.485409], [4.09411, 0.18409, 11.41151], [2.087561, 1.963268, 10.495198], [4.0952, 3.791515, 9.664941], [4.094341, 1.094511, 8.646396], [6.145757, 2.881618, 7.614716], [2.035928, 0.134863, 7.017306], [4.101802, 1.817446, 5.729047], [6.217965, 3.473802, 16.697625], [-0.025023, 5.373015, 17.26852], [6.162207, 7.149049, 18.334816], [6.170933, 4.429813, 19.317714], [-0.026551, 6.260673, 20.15877], [-0.025196, 3.506512, 21.105322], [4.106477, 6.359029, 1.013821], [6.163416, 8.185853, 1.86902], [6.158089, 5.482535, 2.803048], [4.11048, 7.277305, 3.841895], [4.113247, 4.50437, 4.439801], [6.174136, 6.486592, 15.264824], [-0.009967, 8.453051, 14.011564], [4.097827, 5.755009, 12.970644], [6.159093, 7.516708, 12.280941], [6.187231, 4.737143, 11.358222], [4.09519, 6.606342, 10.343894], [6.141014, 8.388874, 9.585781], [6.157308, 5.685629, 8.61903], [-0.007732, 7.473063, 7.549135], [4.096781, 4.688086, 7.044694], [6.157998, 6.378903, 5.706931], [-0.023774, 8.108038, 16.625348], [2.023322, 0.713595, 17.30742], [-0.023046, 2.522474, 18.369456], [-0.024814, -0.165397, 19.278411], [2.041411, 1.659073, 20.135991], [2.02334, -1.066781, 21.086665], [6.163282, 1.759967, 0.978696], [-0.003656, 3.5809, 1.827537], [0.00586, 0.898802, 2.814864], [6.159525, 2.68607, 3.817739], [6.161397, -0.073601, 4.440723], [-0.019151, 1.763846, 15.400593], [1.65943, 3.803047, 14.025076], [6.116355, 1.066724, 13.395149], [-0.013751, 2.746211, 12.194213], [-0.009619, 0.125004, 11.35262], [6.10107, 1.962119, 10.494894], [-0.008961, 3.773896, 9.582146], [-0.006883, 1.097404, 8.663376], [2.047579, 2.881547, 7.61453], [6.157544, 0.136701, 7.026578], [-0.000728, 1.825424, 5.728129], [1.947985, 3.47889, 16.698355], [4.078652, 5.380444, 17.618502], [1.997088, 7.150557, 18.335039], [1.986799, 4.431523, 19.318109], [4.078955, 6.287752, 20.227757], [4.076826, 3.521591, 21.061673], [0.01178, 6.356597, 1.015928], [2.058429, 8.179002, 1.845411], [2.063858, 5.483501, 2.818482], [0.003149, 7.27892, 3.837229], [0.002373, 4.505198, 4.412591], [1.996582, 6.483023, 15.270962], [4.092885, 8.325987, 14.011699], [-0.01233, 5.804073, 13.20585], [2.030286, 7.514243, 12.280699], [2.002778, 4.736505, 11.362524], [-0.008815, 6.576086, 10.407305], [2.050361, 8.389739, 9.58239], [2.035391, 5.68428, 8.62014], [4.097521, 7.47911, 7.516741], [-0.008726, 4.694216, 7.006867], [2.048207, 6.375685, 5.70733], [4.086861, 4.315108, 15.1736]]}}, {"cell": "clean Σ9(221) tilt boundary", "dft_version": "0.2.0", "k_mesh": [4, 4, 2], "energy_eV": -729973.9654584253, "stress_GPa": [[0.9094, 0.0, -0.0], [0.0, -0.1898, 0.0012], [-0.0, 0.0012, -0.1653]], "total_site_moment_bohr_magnetons": 0.0, "start_made_by": "relaxation in the learned potential PET-OMat", "start_angstrom": {"symbols": ["Ag", "Ag", "Ag", "Ag", "Ag", "Ag", "Ag", "Ag", "Ag", "Ag", "Ag", "Ag", "Ag", "Ag", "Ag", "Ag", "Ag", "Ag", "Ag", "Ag", "Ag", "Ag", "Ag", "Ag", "Ag", "Ag", "Ag", "Ag", "Ag", "Ag", "Ag", "Ag", "Ag", "Ag", "Ag", "Ag", "Ag", "Ag", "Ag", "Ag", "Ag", "Ag", "Ag", "Ag", "Ag", "Ag", "Ag", "Ag", "Ag", "Ag", "Ag", "Ag", "Ag", "Ag", "Ag", "Ag", "Ag", "Ag", "Ag", "Ag", "Ag", "Ag", "Ag", "Ag", "Ag", "Ag", "Ag", "Ag", "Ag", "Ag", "Ag", "Ag", "Ag", "Ag", "Ag", "Ag", "Ag", "Ag", "Ag", "Ag", "Ag", "Ag", "Ag", "Ag", "Ag", "Ag", "Ag", "Ag", "Ag", "Ag", "Ag", "Ag", "Ag", "Ag", "Ag", "Ag"], "cell": [[8.707596, 0.0, -0.0], [-0.0, 8.707596, -0.0], [0.0, -0.87076, 22.539511]], "positions": [[0.721107, 5.164327, 16.982692], [2.172373, 0.85327, 18.207372], [0.721107, 3.188183, 18.85959], [2.172373, 5.669962, 19.395938], [0.721107, -0.659623, 20.12996], [2.172373, 1.745143, 20.911504], [0.721107, 4.210205, 21.51801], [2.172373, 6.636723, 22.15543], [0.721107, 1.18628, 0.41057], [2.172373, 3.612797, 1.04799], [0.721107, 6.07786, 1.654497], [2.172373, 8.482626, 2.43604], [0.721107, 2.153041, 3.170062], [2.172373, 4.634819, 3.706411], [0.721107, 6.969732, 4.358628], [2.172373, 2.658675, 5.583309], [2.172373, 7.520952, 16.382705], [0.721107, 1.277627, 15.784224], [2.172373, 3.648886, 15.05628], [0.721107, 6.07953, 14.312937], [2.172373, -0.187838, 13.683051], [0.721107, 2.218915, 13.018023], [2.172373, 4.634779, 12.289835], [0.721107, 7.057175, 11.613167], [2.172373, 0.765828, 10.952833], [0.721107, 3.188224, 10.276165], [2.172373, 5.604088, 9.547977], [0.721107, 8.010841, 8.882949], [2.172373, 1.743473, 8.253064], [0.721107, 4.174116, 7.50972], [2.172373, 6.545376, 6.781776], [0.721107, 0.302051, 6.183296], [3.623639, 5.164327, 16.982692], [5.074905, 0.85327, 18.207372], [3.623639, 3.188183, 18.85959], [5.074905, 5.669962, 19.395938], [3.623639, -0.659623, 20.12996], [5.074905, 1.745143, 20.911504], [3.623639, 4.210205, 21.51801], [5.074905, 6.636723, 22.15543], [3.623639, 1.18628, 0.41057], [5.074905, 3.612797, 1.04799], [3.623639, 6.07786, 1.654497], [5.074905, 8.482626, 2.43604], [3.623639, 2.153041, 3.170062], [5.074905, 4.634819, 3.706411], [3.623639, 6.969732, 4.358628], [5.074905, 2.658675, 5.583309], [5.074905, 7.520952, 16.382705], [3.623639, 1.277627, 15.784224], [5.074905, 3.648886, 15.05628], [3.623639, 6.07953, 14.312937], [5.074905, -0.187838, 13.683051], [3.623639, 2.218915, 13.018023], [5.074905, 4.634779, 12.289835], [3.623639, 7.057175, 11.613167], [5.074905, 0.765828, 10.952833], [3.623639, 3.188224, 10.276165], [5.074905, 5.604088, 9.547977], [3.623639, 8.010841, 8.882949], [5.074905, 1.743473, 8.253064], [3.623639, 4.174116, 7.50972], [5.074905, 6.545376, 6.781776], [3.623639, 0.302051, 6.183296], [6.526171, 5.164327, 16.982692], [7.977437, 0.85327, 18.207372], [6.526171, 3.188183, 18.85959], [7.977437, 5.669962, 19.395938], [6.526171, -0.659623, 20.12996], [7.977437, 1.745143, 20.911504], [6.526171, 4.210205, 21.51801], [7.977437, 6.636723, 22.15543], [6.526171, 1.18628, 0.41057], [7.977437, 3.612797, 1.04799], [6.526171, 6.07786, 1.654497], [7.977437, 8.482626, 2.43604], [6.526171, 2.153041, 3.170062], [7.977437, 4.634819, 3.706411], [6.526171, 6.969732, 4.358628], [7.977437, 2.658675, 5.583309], [7.977437, 7.520952, 16.382705], [6.526171, 1.277627, 15.784224], [7.977437, 3.648886, 15.05628], [6.526171, 6.07953, 14.312937], [7.977437, -0.187838, 13.683051], [6.526171, 2.218915, 13.018023], [7.977437, 4.634779, 12.289835], [6.526171, 7.057175, 11.613167], [7.977437, 0.765828, 10.952833], [6.526171, 3.188224, 10.276165], [7.977437, 5.604088, 9.547977], [6.526171, 8.010841, 8.882949], [7.977437, 1.743473, 8.253064], [6.526171, 4.174116, 7.50972], [7.977437, 6.545376, 6.781776], [6.526171, 0.302051, 6.183296]]}, "relaxed_by_dft_angstrom": {"symbols": ["Ag", "Ag", "Ag", "Ag", "Ag", "Ag", "Ag", "Ag", "Ag", "Ag", "Ag", "Ag", "Ag", "Ag", "Ag", "Ag", "Ag", "Ag", "Ag", "Ag", "Ag", "Ag", "Ag", "Ag", "Ag", "Ag", "Ag", "Ag", "Ag", "Ag", "Ag", "Ag", "Ag", "Ag", "Ag", "Ag", "Ag", "Ag", "Ag", "Ag", "Ag", "Ag", "Ag", "Ag", "Ag", "Ag", "Ag", "Ag", "Ag", "Ag", "Ag", "Ag", "Ag", "Ag", "Ag", "Ag", "Ag", "Ag", "Ag", "Ag", "Ag", "Ag", "Ag", "Ag", "Ag", "Ag", "Ag", "Ag", "Ag", "Ag", "Ag", "Ag", "Ag", "Ag", "Ag", "Ag", "Ag", "Ag", "Ag", "Ag", "Ag", "Ag", "Ag", "Ag", "Ag", "Ag", "Ag", "Ag", "Ag", "Ag", "Ag", "Ag", "Ag", "Ag", "Ag", "Ag"], "cell": [[8.707596, 0.0, 0.0], [0.0, 8.707596, 0.0], [0.0, -0.87076, 22.539511]], "positions": [[0.721107, 5.164327, 16.982692], [2.172373, 0.85327, 18.207372], [0.721107, 3.188183, 18.85959], [2.172373, 5.669962, 19.395938], [0.721107, -0.659623, 20.12996], [2.172373, 1.745143, 20.911504], [0.721107, 4.210205, 21.51801], [2.172373, 6.636723, 22.15543], [0.721107, 1.18628, 0.41057], [2.172373, 3.612797, 1.04799], [0.721107, 6.07786, 1.654497], [2.172373, 8.482626, 2.43604], [0.721107, 2.153041, 3.170062], [2.172373, 4.634819, 3.706411], [0.721107, 6.969732, 4.358628], [2.172373, 2.658675, 5.583309], [2.172373, 7.520952, 16.382705], [0.721107, 1.277627, 15.784224], [2.172373, 3.648886, 15.05628], [0.721107, 6.07953, 14.312937], [2.172373, -0.187838, 13.683051], [0.721107, 2.218915, 13.018023], [2.172373, 4.634779, 12.289835], [0.721107, 7.057175, 11.613167], [2.172373, 0.765828, 10.952833], [0.721107, 3.188224, 10.276165], [2.172373, 5.604088, 9.547977], [0.721107, 8.010841, 8.882949], [2.172373, 1.743473, 8.253064], [0.721107, 4.174116, 7.50972], [2.172373, 6.545376, 6.781776], [0.721107, 0.302051, 6.183296], [3.623639, 5.164327, 16.982692], [5.074905, 0.85327, 18.207372], [3.623639, 3.188183, 18.85959], [5.074905, 5.669962, 19.395938], [3.623639, -0.659623, 20.12996], [5.074905, 1.745143, 20.911504], [3.623639, 4.210205, 21.51801], [5.074905, 6.636723, 22.15543], [3.623639, 1.18628, 0.41057], [5.074905, 3.612797, 1.04799], [3.623639, 6.07786, 1.654497], [5.074905, 8.482626, 2.43604], [3.623639, 2.153041, 3.170062], [5.074905, 4.634819, 3.706411], [3.623639, 6.969732, 4.358628], [5.074905, 2.658675, 5.583309], [5.074905, 7.520952, 16.382705], [3.623639, 1.277627, 15.784224], [5.074905, 3.648886, 15.05628], [3.623639, 6.07953, 14.312937], [5.074905, -0.187838, 13.683051], [3.623639, 2.218915, 13.018023], [5.074905, 4.634779, 12.289835], [3.623639, 7.057175, 11.613167], [5.074905, 0.765828, 10.952833], [3.623639, 3.188224, 10.276165], [5.074905, 5.604088, 9.547977], [3.623639, 8.010841, 8.882949], [5.074905, 1.743473, 8.253064], [3.623639, 4.174116, 7.50972], [5.074905, 6.545376, 6.781776], [3.623639, 0.302051, 6.183296], [6.526171, 5.164327, 16.982692], [7.977437, 0.85327, 18.207372], [6.526171, 3.188183, 18.85959], [7.977437, 5.669962, 19.395938], [6.526171, -0.659623, 20.12996], [7.977437, 1.745143, 20.911504], [6.526171, 4.210205, 21.51801], [7.977437, 6.636723, 22.15543], [6.526171, 1.18628, 0.41057], [7.977437, 3.612797, 1.04799], [6.526171, 6.07786, 1.654497], [7.977437, 8.482626, 2.43604], [6.526171, 2.153041, 3.170062], [7.977437, 4.634819, 3.706411], [6.526171, 6.969732, 4.358628], [7.977437, 2.658675, 5.583309], [7.977437, 7.520952, 16.382705], [6.526171, 1.277627, 15.784224], [7.977437, 3.648886, 15.05628], [6.526171, 6.07953, 14.312937], [7.977437, -0.187838, 13.683051], [6.526171, 2.218915, 13.018023], [7.977437, 4.634779, 12.289835], [6.526171, 7.057175, 11.613167], [7.977437, 0.765828, 10.952833], [6.526171, 3.188224, 10.276165], [7.977437, 5.604088, 9.547977], [6.526171, 8.010841, 8.882949], [7.977437, 1.743473, 8.253064], [6.526171, 4.174116, 7.50972], [7.977437, 6.545376, 6.781776], [6.526171, 0.302051, 6.183296]]}}, {"cell": "Σ9(221) tilt boundary with one Cd", "site": "in place of one Ag, 0.1 Å from site 5, with like sites only 2.90 Å apart, 11 neighbours at 2.87–3.01 Å and the next at 3.49", "energy_from_the_grain_eV": -0.02, "k_mesh": [4, 4, 2], "energy_eV": -730638.4190392334, "stress_GPa": [[0.8088, -0.0, -0.0], [-0.0, -0.3466, 0.0034], [-0.0, 0.0034, -0.3337]], "total_site_moment_bohr_magnetons": 0.0, "start_made_by": "relaxation in the learned potential PET-OMat", "start_angstrom": {"symbols": ["Ag", "Ag", "Ag", "Cd", "Ag", "Ag", "Ag", "Ag", "Ag", "Ag", "Ag", "Ag", "Ag", "Ag", "Ag", "Ag", "Ag", "Ag", "Ag", "Ag", "Ag", "Ag", "Ag", "Ag", "Ag", "Ag", "Ag", "Ag", "Ag", "Ag", "Ag", "Ag", "Ag", "Ag", "Ag", "Ag", "Ag", "Ag", "Ag", "Ag", "Ag", "Ag", "Ag", "Ag", "Ag", "Ag", "Ag", "Ag", "Ag", "Ag", "Ag", "Ag", "Ag", "Ag", "Ag", "Ag", "Ag", "Ag", "Ag", "Ag", "Ag", "Ag", "Ag", "Ag", "Ag", "Ag", "Ag", "Ag", "Ag", "Ag", "Ag", "Ag", "Ag", "Ag", "Ag", "Ag", "Ag", "Ag", "Ag", "Ag", "Ag", "Ag", "Ag", "Ag", "Ag", "Ag", "Ag", "Ag", "Ag", "Ag", "Ag", "Ag", "Ag", "Ag", "Ag", "Ag"], "cell": [[8.707596, 0.0, 0.0], [0.0, 8.707596, 0.0], [0.0, -0.87076, 22.539511]], "positions": [[0.710246, 5.146877, 16.96365], [2.173317, 0.852897, 18.210696], [0.713784, 3.184624, 18.863819], [2.173317, 5.719432, 19.371139], [0.713156, -0.626463, 20.155929], [2.173317, 1.764614, 20.92263], [0.71636, 4.213415, 21.536417], [2.173317, 6.652133, 22.175691], [0.721242, 1.20224, 0.425579], [2.173317, 3.623416, 1.065471], [0.721186, 6.08718, 1.666899], [2.173317, 8.493049, 2.447311], [0.721658, 2.158901, 3.184071], [2.173317, 4.642501, 3.72013], [0.721215, 6.977886, 4.36512], [2.173317, 2.665477, 5.593375], [2.173317, 7.516119, 16.379624], [0.721739, 1.27646, 15.788351], [2.173317, 3.642025, 15.046847], [0.721666, 6.077326, 14.309392], [2.173317, -0.187823, 13.68561], [0.721691, 2.213976, 13.015171], [2.173317, 4.633174, 12.288615], [0.722196, 7.057266, 11.614942], [2.173317, 0.764129, 10.953321], [0.721436, 3.188359, 10.277993], [2.173317, 5.606328, 9.551506], [0.722032, 8.011646, 8.884218], [2.173317, 1.745102, 8.257236], [0.721828, 4.178242, 7.516691], [2.173317, 6.548537, 6.785335], [0.722036, 0.308158, 6.186418], [3.636389, 5.146877, 16.96365], [5.079899, 0.854778, 18.209498], [3.63285, 3.184624, 18.863819], [5.086114, 5.683018, 19.394578], [3.633478, -0.626463, 20.155929], [5.079594, 1.759336, 20.922309], [3.630274, 4.213415, 21.536417], [5.077107, 6.645188, 22.165158], [3.625392, 1.20224, 0.425579], [5.078719, 3.620254, 1.06377], [3.625449, 6.08718, 1.666899], [5.076389, 8.490563, 2.442626], [3.624976, 2.158901, 3.184071], [5.075894, 4.641609, 3.718194], [3.62542, 6.977886, 4.36512], [5.076323, 2.665656, 5.592739], [5.075914, 7.517089, 16.388794], [3.624896, 1.27646, 15.788351], [5.078856, 3.639648, 15.044938], [3.624969, 6.077326, 14.309392], [5.07538, -0.191003, 13.687052], [3.624943, 2.213976, 13.015171], [5.07645, 4.633504, 12.28941], [3.624438, 7.057266, 11.614942], [5.075655, 0.76325, 10.95349], [3.625199, 3.188359, 10.277993], [5.075895, 5.606558, 9.552296], [3.624602, 8.011646, 8.884218], [5.076059, 1.744853, 8.257479], [3.624806, 4.178242, 7.516691], [5.075972, 6.548505, 6.785646], [3.624599, 0.308158, 6.186418], [6.527115, 5.154434, 16.976603], [7.974331, 0.854778, 18.209498], [6.527115, 3.193299, 18.867008], [7.968117, 5.683018, 19.394578], [6.527115, -0.645948, 20.141608], [7.974636, 1.759336, 20.922309], [6.527115, 4.220868, 21.526867], [7.977123, 6.645188, 22.165158], [6.527115, 1.195705, 0.418738], [7.975511, 3.620254, 1.06377], [6.527115, 6.084436, 1.66399], [7.977841, 8.490563, 2.442626], [6.527115, 2.156466, 3.182756], [7.978336, 4.641609, 3.718194], [6.527115, 6.977024, 4.364455], [7.977907, 2.665656, 5.592739], [7.978317, 7.517089, 16.388794], [6.527115, 1.270976, 15.783126], [7.975374, 3.639648, 15.044938], [6.527115, 6.077759, 14.315276], [7.978851, -0.191003, 13.687052], [6.527115, 2.211675, 13.012621], [7.97778, 4.633504, 12.28941], [6.527115, 7.056962, 11.616809], [7.978576, 0.76325, 10.95349], [6.527115, 3.188504, 10.277761], [7.978335, 5.606558, 9.552296], [6.527115, 8.011706, 8.885608], [7.978171, 1.744853, 8.257479], [6.527115, 4.178275, 7.516612], [7.978258, 6.548505, 6.785646], [6.527115, 0.307134, 6.187149]]}, "relaxed_by_dft_angstrom": {"symbols": ["Ag", "Ag", "Ag", "Cd", "Ag", "Ag", "Ag", "Ag", "Ag", "Ag", "Ag", "Ag", "Ag", "Ag", "Ag", "Ag", "Ag", "Ag", "Ag", "Ag", "Ag", "Ag", "Ag", "Ag", "Ag", "Ag", "Ag", "Ag", "Ag", "Ag", "Ag", "Ag", "Ag", "Ag", "Ag", "Ag", "Ag", "Ag", "Ag", "Ag", "Ag", "Ag", "Ag", "Ag", "Ag", "Ag", "Ag", "Ag", "Ag", "Ag", "Ag", "Ag", "Ag", "Ag", "Ag", "Ag", "Ag", "Ag", "Ag", "Ag", "Ag", "Ag", "Ag", "Ag", "Ag", "Ag", "Ag", "Ag", "Ag", "Ag", "Ag", "Ag", "Ag", "Ag", "Ag", "Ag", "Ag", "Ag", "Ag", "Ag", "Ag", "Ag", "Ag", "Ag", "Ag", "Ag", "Ag", "Ag", "Ag", "Ag", "Ag", "Ag", "Ag", "Ag", "Ag", "Ag"], "cell": [[8.707596, 0.0, 0.0], [0.0, 8.707596, 0.0], [0.0, -0.87076, 22.539511]], "positions": [[0.710246, 5.146877, 16.96365], [2.173317, 0.852897, 18.210696], [0.713784, 3.184624, 18.863819], [2.173317, 5.719432, 19.371139], [0.713156, -0.626463, 20.155929], [2.173317, 1.764614, 20.92263], [0.71636, 4.213415, 21.536417], [2.173317, 6.652133, 22.175691], [0.721242, 1.20224, 0.425579], [2.173317, 3.623416, 1.065471], [0.721186, 6.08718, 1.666899], [2.173317, 8.493049, 2.447311], [0.721658, 2.158901, 3.184071], [2.173317, 4.642501, 3.72013], [0.721215, 6.977886, 4.36512], [2.173317, 2.665477, 5.593375], [2.173317, 7.516119, 16.379624], [0.721739, 1.27646, 15.788351], [2.173317, 3.642025, 15.046847], [0.721666, 6.077326, 14.309392], [2.173317, -0.187823, 13.68561], [0.721691, 2.213976, 13.015171], [2.173317, 4.633174, 12.288615], [0.722196, 7.057266, 11.614942], [2.173317, 0.764129, 10.953321], [0.721436, 3.188359, 10.277993], [2.173317, 5.606328, 9.551506], [0.722032, 8.011646, 8.884218], [2.173317, 1.745102, 8.257236], [0.721828, 4.178242, 7.516691], [2.173317, 6.548537, 6.785335], [0.722036, 0.308158, 6.186418], [3.636389, 5.146877, 16.96365], [5.079899, 0.854778, 18.209498], [3.63285, 3.184624, 18.863819], [5.086114, 5.683018, 19.394578], [3.633478, -0.626463, 20.155929], [5.079594, 1.759336, 20.922309], [3.630274, 4.213415, 21.536417], [5.077107, 6.645188, 22.165158], [3.625392, 1.20224, 0.425579], [5.078719, 3.620254, 1.06377], [3.625449, 6.08718, 1.666899], [5.076389, 8.490563, 2.442626], [3.624976, 2.158901, 3.184071], [5.075894, 4.641609, 3.718194], [3.62542, 6.977886, 4.36512], [5.076323, 2.665656, 5.592739], [5.075914, 7.517089, 16.388794], [3.624896, 1.27646, 15.788351], [5.078856, 3.639648, 15.044938], [3.624969, 6.077326, 14.309392], [5.07538, -0.191003, 13.687052], [3.624943, 2.213976, 13.015171], [5.07645, 4.633504, 12.28941], [3.624438, 7.057266, 11.614942], [5.075655, 0.76325, 10.95349], [3.625199, 3.188359, 10.277993], [5.075895, 5.606558, 9.552296], [3.624602, 8.011646, 8.884218], [5.076059, 1.744853, 8.257479], [3.624806, 4.178242, 7.516691], [5.075972, 6.548505, 6.785646], [3.624599, 0.308158, 6.186418], [6.527115, 5.154434, 16.976603], [7.974331, 0.854778, 18.209498], [6.527115, 3.193299, 18.867008], [7.968117, 5.683018, 19.394578], [6.527115, -0.645948, 20.141608], [7.974636, 1.759336, 20.922309], [6.527115, 4.220868, 21.526867], [7.977123, 6.645188, 22.165158], [6.527115, 1.195705, 0.418738], [7.975511, 3.620254, 1.06377], [6.527115, 6.084436, 1.66399], [7.977841, 8.490563, 2.442626], [6.527115, 2.156466, 3.182756], [7.978336, 4.641609, 3.718194], [6.527115, 6.977024, 4.364455], [7.977907, 2.665656, 5.592739], [7.978317, 7.517089, 16.388794], [6.527115, 1.270976, 15.783126], [7.975374, 3.639648, 15.044938], [6.527115, 6.077759, 14.315276], [7.978851, -0.191003, 13.687052], [6.527115, 2.211675, 13.012621], [7.97778, 4.633504, 12.28941], [6.527115, 7.056962, 11.616809], [7.978576, 0.76325, 10.95349], [6.527115, 3.188504, 10.277761], [7.978335, 5.606558, 9.552296], [6.527115, 8.011706, 8.885608], [7.978171, 1.744853, 8.257479], [6.527115, 4.178275, 7.516612], [7.978258, 6.548505, 6.785646], [6.527115, 0.307134, 6.187149]]}}, {"cell": "Σ9(221) tilt boundary with one Cd", "site": "in place of one Ag, 0.1 Å from site 3, with like sites only 2.90 Å apart, 10 neighbours at 2.75–2.96 Å and the next at 3.45", "energy_from_the_grain_eV": 0.006, "k_mesh": [4, 4, 2], "energy_eV": -730638.3935019667, "stress_GPa": [[0.8089, -0.0, -0.0], [-0.0, -0.3587, 0.0075], [-0.0, 0.0075, -0.2968]], "total_site_moment_bohr_magnetons": 0.0, "start_made_by": "relaxation in the learned potential PET-OMat", "start_angstrom": {"symbols": ["Ag", "Ag", "Ag", "Ag", "Ag", "Ag", "Ag", "Ag", "Ag", "Ag", "Ag", "Ag", "Ag", "Ag", "Ag", "Ag", "Ag", "Ag", "Ag", "Ag", "Ag", "Ag", "Ag", "Ag", "Ag", "Ag", "Ag", "Ag", "Ag", "Ag", "Ag", "Ag", "Ag", "Ag", "Ag", "Ag", "Ag", "Ag", "Ag", "Ag", "Ag", "Ag", "Ag", "Ag", "Ag", "Ag", "Ag", "Ag", "Ag", "Ag", "Ag", "Ag", "Ag", "Ag", "Ag", "Ag", "Ag", "Ag", "Ag", "Ag", "Ag", "Ag", "Ag", "Cd", "Ag", "Ag", "Ag", "Ag", "Ag", "Ag", "Ag", "Ag", "Ag", "Ag", "Ag", "Ag", "Ag", "Ag", "Ag", "Ag", "Ag", "Ag", "Ag", "Ag", "Ag", "Ag", "Ag", "Ag", "Ag", "Ag", "Ag", "Ag", "Ag", "Ag", "Ag", "Ag"], "cell": [[8.707596, 0.0, 0.0], [0.0, 8.707596, 0.0], [0.0, -0.87076, 22.539511]], "positions": [[0.72159, 5.16494, 16.987724], [2.172974, 0.858905, 18.210809], [0.722177, 3.191547, 18.866343], [2.172731, 5.67349, 19.397329], [0.721671, -0.656549, 20.13094], [2.173222, 1.74357, 20.91446], [0.7216, 4.211489, 21.520021], [2.172536, 6.639939, 22.153939], [0.722324, 1.185198, 0.417682], [2.172936, 3.608355, 1.043829], [0.720875, 6.082038, 1.651685], [2.175154, 8.47978, 2.442893], [0.719884, 2.146854, 3.180272], [2.165205, 4.629787, 3.683391], [0.719941, 6.967249, 4.36268], [2.157906, 2.705764, 5.596862], [2.173152, 7.522845, 16.391521], [0.722162, 1.279489, 15.78951], [2.173054, 3.651432, 15.062883], [0.722555, 6.084141, 14.321908], [2.173375, -0.183465, 13.691276], [0.722205, 2.222149, 13.025289], [2.173462, 4.639562, 12.299677], [0.721805, 7.065117, 11.623972], [2.173234, 0.770581, 10.959747], [0.720704, 3.194732, 10.289817], [2.172968, 5.614525, 9.564143], [0.721601, 8.01694, 8.886309], [2.168404, 1.751231, 8.261104], [0.717298, 4.187193, 7.538143], [2.16886, 6.539891, 6.785104], [0.705759, 0.315991, 6.176078], [3.624583, 5.165584, 16.9881], [5.076192, 0.858905, 18.210809], [3.624583, 3.190572, 18.864273], [5.076435, 5.67349, 19.397329], [3.624583, -0.657446, 20.130193], [5.075944, 1.74357, 20.91446], [3.624583, 4.211432, 21.514992], [5.076631, 6.639939, 22.153939], [3.624583, 1.18409, 0.41711], [5.07623, 3.608355, 1.043829], [3.624583, 6.076941, 1.641273], [5.074012, 8.47978, 2.442893], [3.624583, 2.153658, 3.183875], [5.083961, 4.629787, 3.683391], [3.624583, 6.92539, 4.347984], [5.09126, 2.705764, 5.596862], [5.076014, 7.522845, 16.391521], [3.624583, 1.279479, 15.789707], [5.076113, 3.651432, 15.062883], [3.624583, 6.08276, 14.323372], [5.075791, -0.183465, 13.691276], [3.624583, 2.22268, 13.026213], [5.075704, 4.639562, 12.299677], [3.624583, 7.062141, 11.628327], [5.075932, 0.770581, 10.959747], [3.624583, 3.1925, 10.287081], [5.076199, 5.614525, 9.564143], [3.624583, 8.014732, 8.894829], [5.080762, 1.751231, 8.261104], [3.624583, 4.187484, 7.535041], [5.080306, 6.539891, 6.785104], [3.624583, 0.321567, 6.112994], [6.527576, 5.16494, 16.987724], [7.978381, 0.859937, 18.211387], [6.526989, 3.191547, 18.866343], [7.978381, 5.673655, 19.398889], [6.527495, -0.656549, 20.13094], [7.978381, 1.744851, 20.91744], [6.527566, 4.211489, 21.520021], [7.978381, 6.639806, 22.155638], [6.526842, 1.185198, 0.417682], [7.978381, 3.611878, 1.050806], [6.528291, 6.082038, 1.651685], [7.978381, 8.481063, 2.44052], [6.529283, 2.146854, 3.180272], [7.978381, 4.634994, 3.700407], [6.529225, 6.967249, 4.36268], [7.978381, 2.688039, 5.596604], [7.978381, 7.522831, 16.392277], [6.527004, 1.279489, 15.78951], [7.978381, 3.651145, 15.062051], [6.526611, 6.084141, 14.321908], [7.978381, -0.183214, 13.69203], [6.526961, 2.222149, 13.025289], [7.978381, 4.641071, 12.301767], [6.527361, 7.065117, 11.623972], [7.978381, 0.770641, 10.958944], [6.528463, 3.194732, 10.289817], [7.978381, 5.616999, 9.566473], [6.527565, 8.01694, 8.886309], [7.978381, 1.750754, 8.261584], [6.531868, 4.187193, 7.538143], [7.978381, 6.550744, 6.789927], [6.543408, 0.315991, 6.176078]]}, "relaxed_by_dft_angstrom": {"symbols": ["Ag", "Ag", "Ag", "Ag", "Ag", "Ag", "Ag", "Ag", "Ag", "Ag", "Ag", "Ag", "Ag", "Ag", "Ag", "Ag", "Ag", "Ag", "Ag", "Ag", "Ag", "Ag", "Ag", "Ag", "Ag", "Ag", "Ag", "Ag", "Ag", "Ag", "Ag", "Ag", "Ag", "Ag", "Ag", "Ag", "Ag", "Ag", "Ag", "Ag", "Ag", "Ag", "Ag", "Ag", "Ag", "Ag", "Ag", "Ag", "Ag", "Ag", "Ag", "Ag", "Ag", "Ag", "Ag", "Ag", "Ag", "Ag", "Ag", "Ag", "Ag", "Ag", "Ag", "Cd", "Ag", "Ag", "Ag", "Ag", "Ag", "Ag", "Ag", "Ag", "Ag", "Ag", "Ag", "Ag", "Ag", "Ag", "Ag", "Ag", "Ag", "Ag", "Ag", "Ag", "Ag", "Ag", "Ag", "Ag", "Ag", "Ag", "Ag", "Ag", "Ag", "Ag", "Ag", "Ag"], "cell": [[8.707596, 0.0, 0.0], [0.0, 8.707596, 0.0], [0.0, -0.87076, 22.539511]], "positions": [[0.72159, 5.16494, 16.987724], [2.172974, 0.858905, 18.210809], [0.722177, 3.191547, 18.866343], [2.172731, 5.67349, 19.397329], [0.721671, -0.656549, 20.13094], [2.173222, 1.74357, 20.91446], [0.7216, 4.211489, 21.520021], [2.172536, 6.639939, 22.153939], [0.722324, 1.185198, 0.417682], [2.172936, 3.608355, 1.043829], [0.720875, 6.082038, 1.651685], [2.175154, 8.47978, 2.442893], [0.719884, 2.146854, 3.180272], [2.165205, 4.629787, 3.683391], [0.719941, 6.967249, 4.36268], [2.157906, 2.705764, 5.596862], [2.173152, 7.522845, 16.391521], [0.722162, 1.279489, 15.78951], [2.173054, 3.651432, 15.062883], [0.722555, 6.084141, 14.321908], [2.173375, -0.183465, 13.691276], [0.722205, 2.222149, 13.025289], [2.173462, 4.639562, 12.299677], [0.721805, 7.065117, 11.623972], [2.173234, 0.770581, 10.959747], [0.720704, 3.194732, 10.289817], [2.172968, 5.614525, 9.564143], [0.721601, 8.01694, 8.886309], [2.168404, 1.751231, 8.261104], [0.717298, 4.187193, 7.538143], [2.16886, 6.539891, 6.785104], [0.705759, 0.315991, 6.176078], [3.624583, 5.165584, 16.9881], [5.076192, 0.858905, 18.210809], [3.624583, 3.190572, 18.864273], [5.076435, 5.67349, 19.397329], [3.624583, -0.657446, 20.130193], [5.075944, 1.74357, 20.91446], [3.624583, 4.211432, 21.514992], [5.076631, 6.639939, 22.153939], [3.624583, 1.18409, 0.41711], [5.07623, 3.608355, 1.043829], [3.624583, 6.076941, 1.641273], [5.074012, 8.47978, 2.442893], [3.624583, 2.153658, 3.183875], [5.083961, 4.629787, 3.683391], [3.624583, 6.92539, 4.347984], [5.09126, 2.705764, 5.596862], [5.076014, 7.522845, 16.391521], [3.624583, 1.279479, 15.789707], [5.076113, 3.651432, 15.062883], [3.624583, 6.08276, 14.323372], [5.075791, -0.183465, 13.691276], [3.624583, 2.22268, 13.026213], [5.075704, 4.639562, 12.299677], [3.624583, 7.062141, 11.628327], [5.075932, 0.770581, 10.959747], [3.624583, 3.1925, 10.287081], [5.076199, 5.614525, 9.564143], [3.624583, 8.014732, 8.894829], [5.080762, 1.751231, 8.261104], [3.624583, 4.187484, 7.535041], [5.080306, 6.539891, 6.785104], [3.624583, 0.321567, 6.112994], [6.527576, 5.16494, 16.987724], [7.978381, 0.859937, 18.211387], [6.526989, 3.191547, 18.866343], [7.978381, 5.673655, 19.398889], [6.527495, -0.656549, 20.13094], [7.978381, 1.744851, 20.91744], [6.527566, 4.211489, 21.520021], [7.978381, 6.639806, 22.155638], [6.526842, 1.185198, 0.417682], [7.978381, 3.611878, 1.050806], [6.528291, 6.082038, 1.651685], [7.978381, 8.481063, 2.44052], [6.529283, 2.146854, 3.180272], [7.978381, 4.634994, 3.700407], [6.529225, 6.967249, 4.36268], [7.978381, 2.688039, 5.596604], [7.978381, 7.522831, 16.392277], [6.527004, 1.279489, 15.78951], [7.978381, 3.651145, 15.062051], [6.526611, 6.084141, 14.321908], [7.978381, -0.183214, 13.69203], [6.526961, 2.222149, 13.025289], [7.978381, 4.641071, 12.301767], [6.527361, 7.065117, 11.623972], [7.978381, 0.770641, 10.958944], [6.528463, 3.194732, 10.289817], [7.978381, 5.616999, 9.566473], [6.527565, 8.01694, 8.886309], [7.978381, 1.750754, 8.261584], [6.531868, 4.187193, 7.538143], [7.978381, 6.550744, 6.789927], [6.543408, 0.315991, 6.176078]]}}, {"cell": "Σ9(221) tilt boundary with one Cd", "site": "in place of one Ag, 0.1 Å from site 7, with like sites only 2.90 Å apart, 11 neighbours at 2.85–3.00 Å and the next at 4.04", "energy_from_the_grain_eV": 0.017, "k_mesh": [4, 4, 2], "energy_eV": -730638.3836209483, "stress_GPa": [[0.8164, -0.0, -0.0], [-0.0, -0.4245, 0.0272], [-0.0, 0.0272, -0.1486]], "total_site_moment_bohr_magnetons": 0.0, "start_made_by": "relaxation in the learned potential PET-OMat", "start_angstrom": {"symbols": ["Ag", "Ag", "Ag", "Ag", "Ag", "Ag", "Ag", "Ag", "Ag", "Ag", "Ag", "Ag", "Ag", "Ag", "Ag", "Ag", "Ag", "Ag", "Ag", "Ag", "Ag", "Ag", "Ag", "Ag", "Ag", "Ag", "Ag", "Ag", "Ag", "Cd", "Ag", "Ag", "Ag", "Ag", "Ag", "Ag", "Ag", "Ag", "Ag", "Ag", "Ag", "Ag", "Ag", "Ag", "Ag", "Ag", "Ag", "Ag", "Ag", "Ag", "Ag", "Ag", "Ag", "Ag", "Ag", "Ag", "Ag", "Ag", "Ag", "Ag", "Ag", "Ag", "Ag", "Ag", "Ag", "Ag", "Ag", "Ag", "Ag", "Ag", "Ag", "Ag", "Ag", "Ag", "Ag", "Ag", "Ag", "Ag", "Ag", "Ag", "Ag", "Ag", "Ag", "Ag", "Ag", "Ag", "Ag", "Ag", "Ag", "Ag", "Ag", "Ag", "Ag", "Ag", "Ag", "Ag"], "cell": [[8.707596, 0.0, 0.0], [0.0, 8.707596, 0.0], [0.0, -0.87076, 22.539511]], "positions": [[0.722051, 5.166559, 16.989004], [2.173562, 0.860732, 18.213073], [0.722051, 3.193619, 18.867119], [2.173295, 5.674932, 19.399852], [0.722051, -0.656091, 20.133355], [2.173055, 1.74868, 20.915777], [0.722051, 4.213946, 21.522584], [2.173026, 6.638855, 22.159024], [0.722051, 1.187893, 0.412479], [2.17338, 3.616409, 1.049588], [0.722051, 6.080134, 1.660022], [2.1731, 8.482544, 2.438556], [0.722051, 2.152884, 3.165054], [2.174072, 4.63352, 3.71001], [0.722051, 6.969373, 4.364589], [2.187056, 2.638701, 5.568771], [2.173614, 7.524202, 16.393832], [0.722051, 1.281226, 15.793555], [2.17359, 3.653406, 15.06351], [0.722051, 6.083775, 14.323483], [2.173634, -0.1836, 13.693683], [0.722051, 2.221174, 13.032311], [2.174002, 4.639305, 12.300131], [0.722051, 7.062417, 11.626772], [2.174097, 0.770837, 10.963793], [0.722051, 3.187107, 10.293818], [2.180583, 5.615706, 9.567045], [0.722051, 8.019337, 8.897939], [2.179946, 1.738169, 8.257677], [0.722051, 4.195491, 7.475028], [2.185929, 6.577376, 6.792847], [0.722051, 0.30398, 6.185079], [3.624746, 5.166966, 16.988297], [5.075849, 0.860856, 18.212022], [3.624371, 3.193673, 18.866079], [5.075849, 5.674961, 19.399431], [3.624788, -0.655809, 20.13261], [5.075849, 1.748447, 20.914179], [3.624084, 4.214551, 21.520739], [5.075849, 6.638289, 22.157693], [3.624546, 1.187717, 0.410315], [5.075849, 3.617577, 1.047063], [3.624339, 6.078972, 1.657666], [5.075849, 8.481504, 2.434182], [3.627621, 2.151869, 3.161561], [5.075849, 4.634354, 3.708786], [3.62624, 6.970277, 4.359807], [5.075849, 2.658092, 5.579602], [5.075849, 7.524275, 16.39269], [3.624331, 1.28139, 15.790796], [5.075849, 3.652973, 15.061479], [3.624982, 6.084734, 14.32194], [5.075849, -0.181348, 13.694343], [3.624762, 2.224251, 13.025516], [5.075849, 4.640682, 12.296326], [3.62733, 7.06528, 11.626323], [5.075849, 0.774239, 10.961745], [3.625392, 3.193253, 10.28148], [5.075849, 5.60914, 9.555708], [3.629605, 8.019125, 8.896227], [5.075849, 1.75021, 8.255592], [3.633424, 4.180702, 7.506045], [5.075849, 6.554042, 6.789235], [3.631909, 0.301806, 6.184684], [6.526952, 5.166966, 16.988297], [7.978136, 0.860732, 18.213073], [6.527327, 3.193673, 18.866079], [7.978403, 5.674932, 19.399852], [6.526911, -0.655809, 20.13261], [7.978643, 1.74868, 20.915777], [6.527614, 4.214551, 21.520739], [7.978672, 6.638855, 22.159024], [6.527152, 1.187717, 0.410315], [7.978318, 3.616409, 1.049588], [6.527359, 6.078972, 1.657666], [7.978599, 8.482544, 2.438556], [6.524078, 2.151869, 3.161561], [7.977626, 4.63352, 3.71001], [6.525458, 6.970277, 4.359807], [7.964642, 2.638701, 5.568771], [7.978085, 7.524202, 16.393832], [6.527368, 1.28139, 15.790796], [7.978109, 3.653406, 15.06351], [6.526716, 6.084734, 14.32194], [7.978064, -0.1836, 13.693683], [6.526936, 2.224251, 13.025516], [7.977696, 4.639305, 12.300131], [6.524368, 7.06528, 11.626323], [7.977601, 0.770837, 10.963793], [6.526306, 3.193253, 10.28148], [7.971116, 5.615706, 9.567045], [6.522094, 8.019125, 8.896227], [7.971753, 1.738169, 8.257677], [6.518274, 4.180702, 7.506045], [7.96577, 6.577376, 6.792847], [6.519789, 0.301806, 6.184684]]}, "relaxed_by_dft_angstrom": {"symbols": ["Ag", "Ag", "Ag", "Ag", "Ag", "Ag", "Ag", "Ag", "Ag", "Ag", "Ag", "Ag", "Ag", "Ag", "Ag", "Ag", "Ag", "Ag", "Ag", "Ag", "Ag", "Ag", "Ag", "Ag", "Ag", "Ag", "Ag", "Ag", "Ag", "Cd", "Ag", "Ag", "Ag", "Ag", "Ag", "Ag", "Ag", "Ag", "Ag", "Ag", "Ag", "Ag", "Ag", "Ag", "Ag", "Ag", "Ag", "Ag", "Ag", "Ag", "Ag", "Ag", "Ag", "Ag", "Ag", "Ag", "Ag", "Ag", "Ag", "Ag", "Ag", "Ag", "Ag", "Ag", "Ag", "Ag", "Ag", "Ag", "Ag", "Ag", "Ag", "Ag", "Ag", "Ag", "Ag", "Ag", "Ag", "Ag", "Ag", "Ag", "Ag", "Ag", "Ag", "Ag", "Ag", "Ag", "Ag", "Ag", "Ag", "Ag", "Ag", "Ag", "Ag", "Ag", "Ag", "Ag"], "cell": [[8.707596, 0.0, 0.0], [0.0, 8.707596, 0.0], [0.0, -0.87076, 22.539511]], "positions": [[0.722051, 5.169653, 16.989402], [2.173793, 0.859052, 18.218809], [0.722051, 3.194872, 18.852332], [2.173277, 5.685375, 19.395309], [0.722051, -0.660725, 20.128831], [2.17339, 1.752678, 20.910718], [0.722051, 4.217267, 21.513004], [2.17349, 6.638512, 22.164546], [0.722051, 1.187116, 0.4053], [2.173462, 3.615697, 1.050203], [0.722051, 6.077652, 1.660653], [2.173174, 8.487203, 2.445737], [0.722051, 2.145796, 3.164368], [2.174888, 4.631106, 3.712568], [0.722051, 6.965841, 4.360538], [2.185617, 2.64026, 5.568554], [2.173621, 7.526341, 16.407225], [0.722051, 1.283848, 15.800301], [2.173432, 3.648359, 15.075893], [0.722051, 6.087828, 14.327887], [2.173324, -0.181911, 13.700556], [0.722051, 2.223913, 13.030791], [2.173313, 4.637197, 12.30671], [0.722051, 7.06203, 11.627314], [2.174031, 0.771104, 10.965376], [0.722051, 3.188042, 10.284958], [2.178561, 5.611519, 9.567076], [0.722051, 8.020414, 8.894704], [2.179277, 1.735551, 8.255609], [0.722051, 4.199322, 7.457041], [2.184507, 6.572926, 6.789152], [0.722051, 0.301763, 6.173781], [3.624859, 5.170165, 16.988413], [5.075849, 0.85817, 18.21754], [3.624812, 3.195362, 18.85239], [5.075849, 5.685745, 19.39492], [3.624724, -0.660827, 20.12913], [5.075849, 1.752745, 20.910601], [3.624742, 4.216972, 21.512741], [5.075849, 6.638791, 22.163842], [3.624418, 1.187465, 0.404781], [5.075849, 3.616048, 1.050747], [3.624808, 6.077213, 1.659776], [5.075849, 8.486314, 2.442906], [3.627392, 2.144562, 3.162574], [5.075849, 4.632924, 3.715934], [3.625405, 6.967693, 4.357372], [5.075849, 2.65464, 5.57837], [5.075849, 7.526468, 16.404747], [3.624292, 1.284428, 15.797936], [5.075849, 3.648055, 15.075473], [3.62449, 6.087516, 14.325714], [5.075849, -0.179845, 13.700592], [3.624501, 2.226441, 13.025916], [5.075849, 4.638383, 12.305089], [3.626447, 7.06485, 11.626937], [5.075849, 0.77441, 10.96283], [3.625106, 3.193801, 10.278336], [5.075849, 5.606498, 9.55827], [3.628915, 8.017949, 8.893639], [5.075849, 1.746135, 8.253999], [3.631369, 4.184054, 7.497083], [5.075849, 6.551555, 6.785679], [3.630805, 0.299642, 6.175235], [6.52684, 5.170165, 16.988413], [7.977906, 0.859052, 18.218809], [6.526886, 3.195362, 18.85239], [7.978421, 5.685375, 19.395309], [6.526975, -0.660827, 20.12913], [7.978308, 1.752678, 20.910718], [6.526956, 4.216972, 21.512741], [7.978208, 6.638512, 22.164546], [6.52728, 1.187465, 0.404781], [7.978236, 3.615697, 1.050203], [6.526891, 6.077213, 1.659776], [7.978524, 8.487203, 2.445737], [6.524306, 2.144562, 3.162574], [7.97681, 4.631106, 3.712568], [6.526293, 6.967693, 4.357372], [7.966082, 2.64026, 5.568554], [7.978078, 7.526341, 16.407225], [6.527406, 1.284428, 15.797936], [7.978266, 3.648359, 15.075893], [6.527208, 6.087516, 14.325714], [7.978374, -0.181911, 13.700556], [6.527198, 2.226441, 13.025916], [7.978385, 4.637197, 12.30671], [6.525251, 7.06485, 11.626937], [7.977667, 0.771104, 10.965376], [6.526592, 3.193801, 10.278336], [7.973137, 5.611519, 9.567076], [6.522784, 8.017949, 8.893639], [7.972421, 1.735551, 8.255609], [6.520329, 4.184054, 7.497083], [7.967191, 6.572926, 6.789152], [6.520893, 0.299642, 6.175235]]}}, {"cell": "clean Σ5(100) twist boundary", "dft_version": "0.2.0", "k_mesh": [4, 4, 2], "energy_eV": -760389.0121489483, "stress_GPa": [[1.06, -0.0286, 0.0035], [-0.0286, 1.1029, 0.0017], [0.0035, 0.0017, 0.3469]], "total_site_moment_bohr_magnetons": 0.0, "start_made_by": "relaxation in the learned potential PET-OMat", "start_angstrom": {"symbols": ["Ag", "Ag", "Ag", "Ag", "Ag", "Ag", "Ag", "Ag", "Ag", "Ag", "Ag", "Ag", "Ag", "Ag", "Ag", "Ag", "Ag", "Ag", "Ag", "Ag", "Ag", "Ag", "Ag", "Ag", "Ag", "Ag", "Ag", "Ag", "Ag", "Ag", "Ag", "Ag", "Ag", "Ag", "Ag", "Ag", "Ag", "Ag", "Ag", "Ag", "Ag", "Ag", "Ag", "Ag", "Ag", "Ag", "Ag", "Ag", "Ag", "Ag", "Ag", "Ag", "Ag", "Ag", "Ag", "Ag", "Ag", "Ag", "Ag", "Ag", "Ag", "Ag", "Ag", "Ag", "Ag", "Ag", "Ag", "Ag", "Ag", "Ag", "Ag", "Ag", "Ag", "Ag", "Ag", "Ag", "Ag", "Ag", "Ag", "Ag", "Ag", "Ag", "Ag", "Ag", "Ag", "Ag", "Ag", "Ag", "Ag", "Ag", "Ag", "Ag", "Ag", "Ag", "Ag", "Ag", "Ag", "Ag", "Ag", "Ag"], "cell": [[8.707596, -2.902532, 0.0], [2.902532, 8.707596, 0.0], [2.322026, 1.161013, 21.199068]], "positions": [[11.021211, 4.079211, 16.88076], [5.206446, 4.1582, 17.155065], [5.296016, 6.994522, 17.153913], [2.237293, 1.16633, 17.154943], [11.03289, 1.100667, 17.155405], [12.455213, 5.500447, 19.139728], [6.668747, 5.534104, 19.210138], [9.589259, 2.657854, 19.149111], [3.795747, 2.606174, 19.139265], [3.732892, 5.552141, 19.139755], [-0.008127, 0.016319, 0.010571], [8.709951, 0.014754, 0.010355], [8.705249, 2.922838, 0.026208], [5.210651, 4.075877, 21.194002], [2.883923, 5.822948, 0.010787], [1.460686, 1.498269, 2.080482], [10.183007, 1.446574, 2.080454], [10.120153, 4.392542, 2.080945], [4.32664, 4.340861, 2.071099], [7.247153, 1.464612, 2.010072], [2.894688, 2.919504, 4.33945], [2.883009, 5.898048, 4.064805], [11.678606, 5.832385, 4.065267], [8.619883, 0.004194, 4.066297], [8.709453, 2.840515, 4.065145], [4.288993, 7.327638, 14.664679], [9.570921, -0.274099, 14.938984], [9.044216, 3.734495, 14.664339], [11.366513, 2.102775, 14.664801], [4.868726, 3.152712, 14.665831], [9.279566, 1.719918, 12.680479], [2.859581, 2.92118, 12.670633], [11.018485, 4.080808, 12.609606], [4.670999, 5.236505, 12.680016], [12.765568, 6.440314, 12.679989], [11.311748, 2.048092, 10.610105], [4.931215, 3.218429, 10.609889], [4.352328, 7.274881, 10.625742], [9.563571, -0.276166, 10.594468], [8.984685, 3.780286, 10.610321], [4.636334, 5.278797, 8.539731], [1.150331, 0.558401, 8.540221], [9.2449, 1.762211, 8.540194], [2.897414, 2.917907, 8.610604], [11.056318, 4.077535, 8.549577], [9.626907, -0.328923, 6.555531], [9.047174, 3.846004, 6.554378], [2.549387, 4.89594, 6.555409], [4.871683, 3.26422, 6.555871], [4.344979, 7.272814, 6.281226], [5.216147, 1.176679, 16.88076], [11.01151, 7.060732, 17.155065], [8.198548, 1.189458, 17.153913], [8.042357, 4.068862, 17.154943], [8.130358, 6.905731, 17.155405], [6.650149, 2.597915, 19.139728], [9.571279, -0.27096, 19.210138], [6.686728, 8.462918, 19.149111], [9.600811, 5.508705, 19.139265], [6.635424, -0.252923, 19.139755], [5.796937, 2.918851, 0.010571], [5.807419, 5.819818, 0.010355], [2.900185, 0.020306, 0.026208], [11.015715, 6.978409, 21.194002], [5.786455, 0.017884, 0.010787], [7.26575, 4.400801, 2.080482], [7.280476, 7.251638, 2.080454], [4.315089, 1.49001, 2.080945], [7.229172, -1.464203, 2.071099], [4.344621, 7.269675, 2.010072], [8.699752, 5.822036, 4.33945], [5.785541, 0.092984, 4.064805], [5.873543, 2.929853, 4.065267], [5.717351, 5.809258, 4.066297], [2.904389, -0.062016, 4.065145], [7.191525, 1.522574, 14.664679], [6.668389, 5.530965, 14.938984], [3.239152, 0.831964, 14.664339], [8.463981, 7.907839, 14.664801], [10.673789, 6.055243, 14.665831], [6.377034, 7.524982, 12.680479], [8.664645, 5.823712, 12.670633], [5.213421, 1.178276, 12.609606], [7.573531, -0.568559, 12.680016], [6.960504, 3.537782, 12.679989], [5.506684, -0.85444, 10.610105], [10.736278, 6.120961, 10.609889], [7.25486, 1.469817, 10.625742], [6.661039, 5.528898, 10.594468], [3.179621, 0.877754, 10.610321], [7.538866, -0.526266, 8.539731], [6.955395, 3.460933, 8.540221], [6.342368, 7.567275, 8.540194], [8.702478, 5.820439, 8.610604], [5.251254, 1.175003, 8.549577], [6.724375, 5.476141, 6.555531], [3.24211, 0.943472, 6.554378], [5.451919, -0.909124, 6.555409], [10.676747, 6.166752, 6.555871], [7.247511, 1.46775, 6.281226]]}, "relaxed_by_dft_angstrom": {"symbols": ["Ag", "Ag", "Ag", "Ag", "Ag", "Ag", "Ag", "Ag", "Ag", "Ag", "Ag", "Ag", "Ag", "Ag", "Ag", "Ag", "Ag", "Ag", "Ag", "Ag", "Ag", "Ag", "Ag", "Ag", "Ag", "Ag", "Ag", "Ag", "Ag", "Ag", "Ag", "Ag", "Ag", "Ag", "Ag", "Ag", "Ag", "Ag", "Ag", "Ag", "Ag", "Ag", "Ag", "Ag", "Ag", "Ag", "Ag", "Ag", "Ag", "Ag", "Ag", "Ag", "Ag", "Ag", "Ag", "Ag", "Ag", "Ag", "Ag", "Ag", "Ag", "Ag", "Ag", "Ag", "Ag", "Ag", "Ag", "Ag", "Ag", "Ag", "Ag", "Ag", "Ag", "Ag", "Ag", "Ag", "Ag", "Ag", "Ag", "Ag", "Ag", "Ag", "Ag", "Ag", "Ag", "Ag", "Ag", "Ag", "Ag", "Ag", "Ag", "Ag", "Ag", "Ag", "Ag", "Ag", "Ag", "Ag", "Ag", "Ag"], "cell": [[8.707596, -2.902532, 0.0], [2.902532, 8.707596, 0.0], [2.322026, 1.161013, 21.199068]], "positions": [[11.021211, 4.079211, 16.88076], [5.206446, 4.1582, 17.155065], [5.296016, 6.994522, 17.153913], [2.237293, 1.16633, 17.154943], [11.03289, 1.100667, 17.155405], [12.455213, 5.500447, 19.139728], [6.668747, 5.534104, 19.210138], [9.58926, 2.657854, 19.149111], [3.795747, 2.606173, 19.139265], [3.732892, 5.552141, 19.139755], [-0.008127, 0.016319, 0.010571], [8.709951, 0.014754, 0.010355], [8.705249, 2.922838, 0.026208], [5.210651, 4.075877, 21.194002], [2.883923, 5.822948, 0.010787], [1.460686, 1.498269, 2.080482], [10.183007, 1.446574, 2.080455], [10.120153, 4.392542, 2.080945], [4.32664, 4.340861, 2.071099], [7.247153, 1.464611, 2.010072], [2.894688, 2.919504, 4.33945], [2.883009, 5.898048, 4.064805], [11.678607, 5.832385, 4.065267], [8.619883, 0.004194, 4.066297], [8.709453, 2.840515, 4.065145], [4.288993, 7.327638, 14.664679], [9.570921, -0.274099, 14.938984], [9.044217, 3.734495, 14.664339], [11.366513, 2.102775, 14.664801], [4.868726, 3.152711, 14.665831], [9.279566, 1.719918, 12.680479], [2.859581, 2.92118, 12.670633], [11.018485, 4.080808, 12.609606], [4.670999, 5.236505, 12.680016], [12.765568, 6.440314, 12.679989], [11.311748, 2.048092, 10.610105], [4.931215, 3.218429, 10.609889], [4.352328, 7.274881, 10.625742], [9.563571, -0.276166, 10.594468], [8.984685, 3.780286, 10.610321], [4.636334, 5.278797, 8.539731], [1.150331, 0.558401, 8.540221], [9.2449, 1.762211, 8.540194], [2.897414, 2.917907, 8.610604], [11.056318, 4.077535, 8.549577], [9.626907, -0.328923, 6.555531], [9.047174, 3.846004, 6.554379], [2.549387, 4.89594, 6.555409], [4.871683, 3.26422, 6.555871], [4.344979, 7.272814, 6.281226], [5.216147, 1.176679, 16.88076], [11.01151, 7.060732, 17.155065], [8.198548, 1.189458, 17.153913], [8.042357, 4.068862, 17.154943], [8.130358, 6.905731, 17.155405], [6.650149, 2.597915, 19.139728], [9.571279, -0.27096, 19.210138], [6.686728, 8.462918, 19.149111], [9.600811, 5.508705, 19.139265], [6.635424, -0.252923, 19.139755], [5.796937, 2.918851, 0.010571], [5.807419, 5.819818, 0.010355], [2.900185, 0.020306, 0.026208], [11.015715, 6.978409, 21.194002], [5.786455, 0.017884, 0.010787], [7.26575, 4.400801, 2.080482], [7.280475, 7.251638, 2.080455], [4.315089, 1.49001, 2.080945], [7.229172, -1.464203, 2.071099], [4.344621, 7.269675, 2.010072], [8.699752, 5.822036, 4.33945], [5.785541, 0.092984, 4.064805], [5.873543, 2.929853, 4.065267], [5.717351, 5.809258, 4.066297], [2.904389, -0.062017, 4.065145], [7.191525, 1.522574, 14.664679], [6.668389, 5.530965, 14.938984], [3.239153, 0.831963, 14.664339], [8.463981, 7.907839, 14.664801], [10.67379, 6.055243, 14.665831], [6.377034, 7.524982, 12.680479], [8.664645, 5.823712, 12.670633], [5.213421, 1.178276, 12.609606], [7.573531, -0.568559, 12.680016], [6.960504, 3.537782, 12.679989], [5.506684, -0.85444, 10.610105], [10.736279, 6.120961, 10.609889], [7.25486, 1.469817, 10.625742], [6.661039, 5.528898, 10.594468], [3.179621, 0.877754, 10.610321], [7.538866, -0.526267, 8.539731], [6.955395, 3.460933, 8.540221], [6.342368, 7.567275, 8.540194], [8.702478, 5.820439, 8.610604], [5.251254, 1.175003, 8.549577], [6.724375, 5.476141, 6.555531], [3.24211, 0.943472, 6.554379], [5.451919, -0.909124, 6.555409], [10.676747, 6.166752, 6.555871], [7.247511, 1.46775, 6.281226]]}}, {"cell": "Σ5(100) twist boundary with one Cd", "site": "in place of one Ag, 0.0 Å from site 2, 12 neighbours at 3.00–3.05 Å and the next at 4.03", "energy_from_the_grain_eV": -0.117, "k_mesh": [4, 4, 2], "energy_eV": -761053.5640310276, "stress_GPa": [[0.9251, -0.0264, 0.0019], [-0.0264, 0.9642, 0.0033], [0.0019, 0.0033, 0.2242]], "total_site_moment_bohr_magnetons": 0.0, "start_made_by": "relaxation in the learned potential PET-OMat", "start_angstrom": {"symbols": ["Ag", "Ag", "Ag", "Ag", "Ag", "Ag", "Ag", "Ag", "Ag", "Ag", "Ag", "Ag", "Ag", "Ag", "Ag", "Ag", "Ag", "Ag", "Ag", "Ag", "Ag", "Ag", "Ag", "Ag", "Ag", "Ag", "Ag", "Ag", "Ag", "Ag", "Ag", "Ag", "Ag", "Ag", "Ag", "Ag", "Ag", "Ag", "Ag", "Ag", "Ag", "Ag", "Ag", "Ag", "Ag", "Ag", "Ag", "Ag", "Ag", "Ag", "Cd", "Ag", "Ag", "Ag", "Ag", "Ag", "Ag", "Ag", "Ag", "Ag", "Ag", "Ag", "Ag", "Ag", "Ag", "Ag", "Ag", "Ag", "Ag", "Ag", "Ag", "Ag", "Ag", "Ag", "Ag", "Ag", "Ag", "Ag", "Ag", "Ag", "Ag", "Ag", "Ag", "Ag", "Ag", "Ag", "Ag", "Ag", "Ag", "Ag", "Ag", "Ag", "Ag", "Ag", "Ag", "Ag", "Ag", "Ag", "Ag", "Ag"], "cell": [[8.707596, -2.902532, 0.0], [2.902532, 8.707596, 0.0], [2.322026, 1.161013, 21.199068]], "positions": [[11.023432, 4.085827, 16.887149], [5.212488, 4.194804, 17.153649], [5.299461, 7.019829, 17.156663], [2.216249, 1.182178, 17.15856], [11.048124, 1.112902, 17.162961], [12.453829, 5.512979, 19.150704], [6.670929, 5.545047, 19.220441], [9.597878, 2.666142, 19.161697], [3.796204, 2.625617, 19.158521], [3.739079, 5.568834, 19.150044], [-0.007387, 0.028264, 0.022818], [8.713931, 0.027063, 0.022472], [8.709048, 2.933089, 0.039291], [5.215388, 4.088734, 21.205866], [2.88503, 5.833778, 0.023122], [1.464205, 1.509076, 2.08844], [10.186745, 1.456541, 2.09099], [10.12324, 4.403043, 2.09176], [4.329094, 4.35077, 2.081414], [7.249389, 1.474716, 2.020357], [2.89669, 2.92493, 4.346119], [2.884093, 5.908243, 4.074886], [11.682307, 5.844109, 4.073068], [8.621884, 0.014393, 4.073061], [8.710455, 2.849187, 4.070471], [4.285056, 7.318937, 14.665144], [9.570473, -0.274248, 14.93527], [9.042349, 3.732004, 14.66871], [11.360013, 2.100527, 14.664902], [4.86623, 3.162552, 14.657908], [9.280127, 1.720173, 12.676173], [2.855321, 2.918775, 12.666699], [11.015452, 4.078515, 12.609898], [4.666342, 5.235615, 12.676542], [12.761137, 6.434298, 12.678251], [11.309887, 2.045953, 10.608838], [4.929243, 3.215705, 10.610659], [4.350017, 7.271455, 10.625251], [9.561625, -0.279832, 10.593767], [8.983931, 3.777242, 10.608781], [4.63537, 5.275696, 8.540917], [1.149549, 0.554401, 8.542456], [9.243497, 1.757326, 8.541771], [2.895867, 2.914667, 8.613805], [11.055819, 4.073392, 8.550895], [9.62592, -0.334935, 6.559352], [9.045685, 3.842819, 6.560859], [2.548313, 4.891793, 6.558677], [4.869693, 3.257969, 6.563219], [4.345548, 7.272643, 6.285212], [5.218727, 1.183407, 16.88534], [11.003337, 7.069002, 17.158717], [8.229455, 1.199098, 17.151859], [8.048487, 4.069343, 17.163217], [8.131619, 6.889348, 17.15782], [6.66276, 2.612244, 19.157215], [9.573427, -0.260379, 19.220769], [6.681842, 8.469135, 19.168475], [9.603566, 5.514045, 19.151905], [6.643902, -0.251076, 19.156707], [5.801286, 2.928947, 0.022602], [5.809308, 5.827487, 0.022358], [2.904153, 0.030541, 0.037843], [11.018549, 6.987164, 21.206476], [5.792088, 0.027146, 0.023156], [7.268328, 4.411026, 2.090374], [7.283769, 7.261676, 2.088932], [4.318756, 1.500527, 2.090048], [7.231812, -1.453961, 2.081264], [4.346053, 7.279695, 2.017712], [8.701628, 5.828971, 4.346794], [5.786409, 0.103187, 4.074468], [5.876406, 2.941651, 4.074288], [5.719276, 5.820844, 4.071774], [2.905642, -0.053087, 4.069428], [7.200724, 1.516521, 14.653356], [6.668612, 5.53109, 14.935362], [3.223721, 0.827382, 14.656836], [8.45952, 7.89297, 14.653693], [10.673608, 6.052238, 14.670383], [6.373769, 7.520132, 12.67594], [8.666046, 5.817971, 12.668178], [5.210504, 1.176108, 12.608785], [7.574206, -0.573235, 12.675903], [6.959906, 3.537719, 12.677323], [5.505763, -0.857646, 10.611565], [10.734633, 6.117167, 10.608536], [7.25377, 1.467317, 10.627532], [6.659716, 5.525764, 10.593872], [3.177874, 0.874219, 10.611237], [7.537264, -0.529377, 8.541798], [6.954297, 3.45725, 8.543414], [6.34168, 7.562934, 8.542449], [8.700463, 5.817923, 8.613012], [5.2507, 1.170633, 8.554028], [6.723207, 5.470121, 6.558277], [3.241108, 0.940513, 6.560499], [5.449973, -0.912362, 6.559357], [10.674594, 6.161961, 6.561926], [7.24758, 1.467172, 6.286229]]}, "relaxed_by_dft_angstrom": {"symbols": ["Ag", "Ag", "Ag", "Ag", "Ag", "Ag", "Ag", "Ag", "Ag", "Ag", "Ag", "Ag", "Ag", "Ag", "Ag", "Ag", "Ag", "Ag", "Ag", "Ag", "Ag", "Ag", "Ag", "Ag", "Ag", "Ag", "Ag", "Ag", "Ag", "Ag", "Ag", "Ag", "Ag", "Ag", "Ag", "Ag", "Ag", "Ag", "Ag", "Ag", "Ag", "Ag", "Ag", "Ag", "Ag", "Ag", "Ag", "Ag", "Ag", "Ag", "Cd", "Ag", "Ag", "Ag", "Ag", "Ag", "Ag", "Ag", "Ag", "Ag", "Ag", "Ag", "Ag", "Ag", "Ag", "Ag", "Ag", "Ag", "Ag", "Ag", "Ag", "Ag", "Ag", "Ag", "Ag", "Ag", "Ag", "Ag", "Ag", "Ag", "Ag", "Ag", "Ag", "Ag", "Ag", "Ag", "Ag", "Ag", "Ag", "Ag", "Ag", "Ag", "Ag", "Ag", "Ag", "Ag", "Ag", "Ag", "Ag", "Ag"], "cell": [[8.707596, -2.902532, 0.0], [2.902532, 8.707596, 0.0], [2.322026, 1.161013, 21.199068]], "positions": [[11.023432, 4.085827, 16.887149], [5.212488, 4.194804, 17.153649], [5.299461, 7.019829, 17.156663], [2.216249, 1.182178, 17.15856], [11.048124, 1.112902, 17.162961], [12.453829, 5.512979, 19.150704], [6.670929, 5.545047, 19.220441], [9.597878, 2.666142, 19.161697], [3.796204, 2.625617, 19.158521], [3.739079, 5.568834, 19.150044], [-0.007387, 0.028264, 0.022818], [8.713931, 0.027063, 0.022472], [8.709048, 2.933089, 0.039291], [5.215388, 4.088734, 21.205866], [2.88503, 5.833778, 0.023122], [1.464205, 1.509076, 2.08844], [10.186745, 1.456541, 2.09099], [10.12324, 4.403043, 2.09176], [4.329094, 4.35077, 2.081414], [7.249389, 1.474716, 2.020357], [2.89669, 2.92493, 4.346119], [2.884093, 5.908243, 4.074886], [11.682307, 5.844109, 4.073068], [8.621884, 0.014393, 4.073061], [8.710455, 2.849187, 4.070471], [4.285056, 7.318937, 14.665144], [9.570473, -0.274248, 14.93527], [9.042349, 3.732004, 14.66871], [11.360013, 2.100527, 14.664902], [4.86623, 3.162552, 14.657908], [9.280127, 1.720173, 12.676173], [2.855321, 2.918775, 12.666699], [11.015452, 4.078515, 12.609898], [4.666342, 5.235615, 12.676542], [12.761137, 6.434298, 12.678251], [11.309887, 2.045953, 10.608838], [4.929243, 3.215705, 10.610659], [4.350017, 7.271455, 10.625251], [9.561625, -0.279832, 10.593767], [8.983931, 3.777242, 10.608781], [4.63537, 5.275696, 8.540917], [1.149549, 0.554401, 8.542456], [9.243497, 1.757326, 8.541771], [2.895867, 2.914667, 8.613805], [11.055819, 4.073392, 8.550895], [9.62592, -0.334935, 6.559352], [9.045685, 3.842819, 6.560859], [2.548313, 4.891793, 6.558677], [4.869693, 3.257969, 6.563219], [4.345548, 7.272643, 6.285212], [5.218727, 1.183407, 16.88534], [11.003337, 7.069002, 17.158717], [8.229455, 1.199098, 17.151859], [8.048487, 4.069343, 17.163217], [8.131619, 6.889348, 17.15782], [6.66276, 2.612244, 19.157215], [9.573427, -0.260379, 19.220769], [6.681842, 8.469135, 19.168475], [9.603566, 5.514045, 19.151905], [6.643902, -0.251076, 19.156707], [5.801286, 2.928947, 0.022602], [5.809308, 5.827487, 0.022358], [2.904153, 0.030541, 0.037843], [11.018549, 6.987164, 21.206476], [5.792088, 0.027146, 0.023156], [7.268328, 4.411026, 2.090374], [7.283769, 7.261676, 2.088932], [4.318756, 1.500527, 2.090048], [7.231812, -1.453961, 2.081264], [4.346053, 7.279695, 2.017712], [8.701628, 5.828971, 4.346794], [5.786409, 0.103187, 4.074468], [5.876406, 2.941651, 4.074288], [5.719276, 5.820844, 4.071774], [2.905642, -0.053087, 4.069428], [7.200724, 1.516521, 14.653356], [6.668612, 5.53109, 14.935362], [3.223721, 0.827382, 14.656836], [8.45952, 7.89297, 14.653693], [10.673608, 6.052238, 14.670383], [6.373769, 7.520132, 12.67594], [8.666046, 5.817971, 12.668178], [5.210504, 1.176108, 12.608785], [7.574206, -0.573235, 12.675903], [6.959906, 3.537719, 12.677323], [5.505763, -0.857646, 10.611565], [10.734633, 6.117167, 10.608536], [7.25377, 1.467317, 10.627532], [6.659716, 5.525764, 10.593872], [3.177874, 0.874219, 10.611237], [7.537264, -0.529377, 8.541798], [6.954297, 3.45725, 8.543414], [6.34168, 7.562934, 8.542449], [8.700463, 5.817923, 8.613012], [5.2507, 1.170633, 8.554028], [6.723207, 5.470121, 6.558277], [3.241108, 0.940513, 6.560499], [5.449973, -0.912362, 6.559357], [10.674594, 6.161961, 6.561926], [7.24758, 1.467172, 6.286229]]}}, {"cell": "Σ5(100) twist boundary with one Cd", "site": "in place of one Ag, 0.1 Å from site 1, with like sites only 2.71 Å apart, 10 neighbours at 2.72–3.05 Å and the next at 3.59", "energy_from_the_grain_eV": -0.073, "k_mesh": [4, 4, 2], "energy_eV": -761053.5187590868, "stress_GPa": [[0.9481, -0.0232, -0.056], [-0.0232, 0.9929, -0.0108], [-0.056, -0.0108, 0.19]], "total_site_moment_bohr_magnetons": 0.0, "start_made_by": "relaxation in the learned potential PET-OMat", "start_angstrom": {"symbols": ["Ag", "Ag", "Cd", "Ag", "Ag", "Ag", "Ag", "Ag", "Ag", "Ag", "Ag", "Ag", "Ag", "Ag", "Ag", "Ag", "Ag", "Ag", "Ag", "Ag", "Ag", "Ag", "Ag", "Ag", "Ag", "Ag", "Ag", "Ag", "Ag", "Ag", "Ag", "Ag", "Ag", "Ag", "Ag", "Ag", "Ag", "Ag", "Ag", "Ag", "Ag", "Ag", "Ag", "Ag", "Ag", "Ag", "Ag", "Ag", "Ag", "Ag", "Ag", "Ag", "Ag", "Ag", "Ag", "Ag", "Ag", "Ag", "Ag", "Ag", "Ag", "Ag", "Ag", "Ag", "Ag", "Ag", "Ag", "Ag", "Ag", "Ag", "Ag", "Ag", "Ag", "Ag", "Ag", "Ag", "Ag", "Ag", "Ag", "Ag", "Ag", "Ag", "Ag", "Ag", "Ag", "Ag", "Ag", "Ag", "Ag", "Ag", "Ag", "Ag", "Ag", "Ag", "Ag", "Ag", "Ag", "Ag", "Ag", "Ag"], "cell": [[8.707596, -2.902532, 0.0], [2.902532, 8.707596, 0.0], [2.322026, 1.161013, 21.199068]], "positions": [[11.016141, 4.083925, 16.881831], [5.255805, 4.127258, 17.172987], [5.355151, 7.018772, 17.105653], [2.295601, 1.218218, 17.181879], [11.079417, 1.120534, 17.158065], [12.505996, 5.511868, 19.155888], [6.720085, 5.536504, 19.216452], [9.629918, 2.659918, 19.160649], [3.838327, 2.618823, 19.163847], [3.774567, 5.55668, 19.149466], [0.035487, 0.023599, 0.019359], [8.749492, 0.022655, 0.027851], [8.751604, 2.927496, 0.038244], [5.25517, 4.081607, 21.20408], [2.930635, 5.828282, 0.020102], [1.50089, 1.499946, 2.090054], [10.22521, 1.452513, 2.086384], [10.162335, 4.399116, 2.094586], [4.368921, 4.343169, 2.078656], [7.283342, 1.474421, 2.021158], [2.911862, 2.920374, 4.344959], [2.927256, 5.897837, 4.068219], [11.714548, 5.842244, 4.083504], [8.654474, 0.01359, 4.062688], [8.754915, 2.839253, 4.077217], [4.227416, 7.328957, 14.64193], [9.550627, -0.271176, 14.937453], [9.004142, 3.735678, 14.656792], [11.311165, 2.105272, 14.65138], [4.809794, 3.151063, 14.684485], [9.232934, 1.720528, 12.676113], [2.818815, 2.922827, 12.666701], [10.969031, 4.091432, 12.605765], [4.62803, 5.231791, 12.67909], [12.711531, 6.449519, 12.679131], [11.270972, 2.0523, 10.612271], [4.890731, 3.220201, 10.609113], [4.308543, 7.277366, 10.627837], [9.521447, -0.272727, 10.593249], [8.942757, 3.78317, 10.608949], [4.594434, 5.280881, 8.539254], [1.110155, 0.559465, 8.546726], [9.208771, 1.764806, 8.544765], [2.861626, 2.92455, 8.613481], [11.019077, 4.080234, 8.550251], [9.595374, -0.328999, 6.566389], [9.0016, 3.852215, 6.569499], [2.503711, 4.901645, 6.549074], [4.837788, 3.264868, 6.555288], [4.329069, 7.272087, 6.287697], [5.243306, 1.16407, 16.890859], [11.085755, 7.058056, 17.167388], [8.239056, 1.194498, 17.146625], [8.078754, 4.064036, 17.170873], [8.231634, 6.882469, 17.143966], [6.695474, 2.591324, 19.155872], [9.611737, -0.252146, 19.224943], [6.746647, 8.468689, 19.157031], [9.653235, 5.508184, 19.158604], [6.687486, -0.254466, 19.14568], [5.840097, 2.922223, 0.022021], [5.852501, 5.822545, 0.020528], [2.945868, 0.023329, 0.039417], [11.060493, 6.98347, 21.207798], [5.827526, 0.022778, 0.026348], [7.308394, 4.401464, 2.091568], [7.320532, 7.255927, 2.08772], [4.354989, 1.497412, 2.095949], [7.268561, -1.462541, 2.081647], [4.381969, 7.277798, 2.018201], [8.716741, 5.821063, 4.346516], [5.826214, 0.093527, 4.068954], [5.911123, 2.941024, 4.085977], [5.753486, 5.818804, 4.062492], [2.946263, -0.061954, 4.075743], [7.151263, 1.525485, 14.678019], [6.652084, 5.509611, 14.916453], [3.185822, 0.830247, 14.658539], [8.399694, 7.918572, 14.650992], [10.604929, 6.071707, 14.686606], [6.32839, 7.527609, 12.669904], [8.621955, 5.828057, 12.663471], [5.171093, 1.187541, 12.611767], [7.528142, -0.561681, 12.685778], [6.915892, 3.534344, 12.682728], [5.465232, -0.848327, 10.611558], [10.693318, 6.127707, 10.608896], [7.212757, 1.470631, 10.625456], [6.618557, 5.528615, 10.594839], [3.137204, 0.881851, 10.611507], [7.497957, -0.524154, 8.53664], [6.914091, 3.460866, 8.545881], [6.305065, 7.569899, 8.547846], [8.665551, 5.827326, 8.613791], [5.21367, 1.176369, 8.54939], [6.689939, 5.47689, 6.568219], [3.198443, 0.947828, 6.568486], [5.407167, -0.90542, 6.549494], [10.644175, 6.166077, 6.554978], [7.231146, 1.466203, 6.287079]]}, "relaxed_by_dft_angstrom": {"symbols": ["Ag", "Ag", "Cd", "Ag", "Ag", "Ag", "Ag", "Ag", "Ag", "Ag", "Ag", "Ag", "Ag", "Ag", "Ag", "Ag", "Ag", "Ag", "Ag", "Ag", "Ag", "Ag", "Ag", "Ag", "Ag", "Ag", "Ag", "Ag", "Ag", "Ag", "Ag", "Ag", "Ag", "Ag", "Ag", "Ag", "Ag", "Ag", "Ag", "Ag", "Ag", "Ag", "Ag", "Ag", "Ag", "Ag", "Ag", "Ag", "Ag", "Ag", "Ag", "Ag", "Ag", "Ag", "Ag", "Ag", "Ag", "Ag", "Ag", "Ag", "Ag", "Ag", "Ag", "Ag", "Ag", "Ag", "Ag", "Ag", "Ag", "Ag", "Ag", "Ag", "Ag", "Ag", "Ag", "Ag", "Ag", "Ag", "Ag", "Ag", "Ag", "Ag", "Ag", "Ag", "Ag", "Ag", "Ag", "Ag", "Ag", "Ag", "Ag", "Ag", "Ag", "Ag", "Ag", "Ag", "Ag", "Ag", "Ag", "Ag"], "cell": [[8.707596, -2.902532, 0.0], [2.902532, 8.707596, 0.0], [2.322026, 1.161013, 21.199068]], "positions": [[11.015263, 4.085837, 16.875196], [5.253393, 4.132396, 17.168329], [5.3438, 7.021846, 17.110633], [2.296343, 1.213222, 17.179376], [11.077738, 1.125238, 17.158904], [12.502129, 5.514604, 19.153372], [6.715281, 5.538617, 19.218381], [9.628913, 2.659596, 19.161814], [3.837153, 2.619814, 19.159896], [3.77632, 5.557114, 19.148331], [0.036929, 0.021782, 0.017983], [8.751551, 0.020294, 0.026077], [8.752337, 2.927848, 0.033423], [5.253498, 4.081429, 21.206349], [2.928149, 5.830667, 0.019575], [1.503633, 1.496913, 2.090592], [10.222462, 1.451692, 2.087158], [10.163562, 4.397661, 2.094788], [4.367783, 4.342864, 2.075376], [7.285526, 1.474875, 2.019174], [2.912456, 2.917156, 4.3515], [2.927511, 5.893209, 4.069286], [11.712437, 5.841428, 4.084159], [8.658536, 0.009997, 4.063641], [8.755162, 2.841891, 4.07917], [4.236662, 7.323926, 14.649587], [9.551162, -0.268754, 14.945365], [9.002653, 3.738238, 14.658987], [11.308219, 2.10159, 14.651603], [4.81165, 3.153591, 14.68435], [9.233457, 1.722095, 12.676574], [2.818903, 2.921084, 12.664541], [10.971945, 4.091293, 12.604986], [4.626736, 5.234372, 12.680416], [12.711503, 6.445151, 12.681412], [11.269919, 2.051864, 10.612547], [4.890098, 3.222484, 10.609614], [4.309438, 7.27745, 10.625934], [9.52013, -0.274735, 10.596499], [8.942649, 3.781084, 10.61001], [4.594339, 5.278956, 8.537977], [1.111377, 0.560771, 8.546286], [9.209148, 1.760777, 8.545363], [2.860073, 2.924505, 8.615736], [11.017695, 4.080533, 8.553764], [9.592456, -0.329244, 6.564321], [9.00526, 3.848361, 6.568039], [2.507536, 4.902822, 6.548563], [4.843123, 3.26081, 6.55482], [4.329977, 7.271167, 6.282619], [5.243847, 1.171067, 16.883453], [11.077752, 7.058404, 17.163949], [8.234971, 1.199831, 17.145996], [8.081883, 4.069171, 17.170467], [8.217988, 6.895485, 17.147904], [6.693186, 2.596757, 19.15408], [9.609658, -0.254287, 19.225946], [6.743213, 8.46825, 19.156105], [9.649622, 5.510531, 19.154323], [6.687756, -0.252352, 19.143645], [5.838883, 2.92264, 0.020342], [5.851947, 5.82133, 0.018414], [2.946056, 0.022647, 0.034492], [11.058553, 6.983365, 21.208121], [5.826373, 0.02491, 0.025542], [7.308482, 4.398735, 2.090892], [7.319361, 7.254953, 2.088391], [4.356432, 1.494264, 2.09774], [7.269876, -1.46211, 2.077381], [4.384481, 7.277709, 2.016639], [8.717638, 5.819745, 4.351712], [5.830163, 0.087606, 4.069184], [5.907031, 2.938489, 4.085596], [5.755453, 5.814025, 4.06365], [2.949332, -0.06185, 4.080193], [7.157746, 1.524607, 14.67908], [6.653281, 5.513792, 14.927333], [3.183222, 0.834313, 14.65842], [8.403537, 7.917041, 14.653606], [10.611746, 6.072876, 14.685839], [6.330464, 7.528906, 12.673385], [8.623007, 5.826566, 12.664525], [5.172645, 1.187291, 12.61001], [7.527561, -0.559944, 12.68552], [6.914482, 3.533481, 12.684897], [5.465604, -0.848949, 10.612243], [10.692026, 6.129207, 10.609983], [7.213357, 1.472005, 10.623044], [6.618597, 5.528117, 10.598266], [3.137829, 0.879853, 10.611718], [7.497126, -0.525355, 8.535712], [6.916826, 3.462565, 8.544986], [6.306872, 7.566057, 8.547653], [8.664632, 5.827375, 8.615454], [5.213084, 1.177059, 8.552426], [6.68866, 5.476033, 6.565016], [3.20027, 0.945077, 6.568688], [5.409681, -0.902895, 6.548127], [10.648821, 6.163967, 6.554119], [7.233077, 1.465451, 6.280895]]}}, {"cell": "Σ5(100) twist boundary with one Cd", "site": "in place of one Ag, 0.0 Å from site 3, with like sites only 2.85 Å apart, 12 neighbours at 2.86–3.05 Å and the next at 4.02", "energy_from_the_grain_eV": -0.025, "k_mesh": [4, 4, 2], "energy_eV": -761053.4718436738, "stress_GPa": [[0.9369, -0.0194, 0.0199], [-0.0194, 0.9734, -0.0067], [0.0199, -0.0067, 0.1988]], "total_site_moment_bohr_magnetons": 0.0, "start_made_by": "relaxation in the learned potential PET-OMat", "start_angstrom": {"symbols": ["Ag", "Ag", "Ag", "Ag", "Ag", "Ag", "Ag", "Ag", "Ag", "Ag", "Ag", "Ag", "Ag", "Ag", "Ag", "Ag", "Ag", "Ag", "Ag", "Ag", "Ag", "Ag", "Ag", "Ag", "Ag", "Ag", "Ag", "Ag", "Ag", "Ag", "Ag", "Ag", "Ag", "Ag", "Ag", "Ag", "Ag", "Ag", "Ag", "Ag", "Ag", "Ag", "Ag", "Ag", "Ag", "Ag", "Ag", "Ag", "Ag", "Ag", "Ag", "Ag", "Ag", "Ag", "Ag", "Ag", "Ag", "Ag", "Ag", "Ag", "Ag", "Ag", "Ag", "Ag", "Ag", "Ag", "Ag", "Ag", "Ag", "Ag", "Ag", "Ag", "Ag", "Ag", "Ag", "Ag", "Ag", "Ag", "Ag", "Ag", "Ag", "Cd", "Ag", "Ag", "Ag", "Ag", "Ag", "Ag", "Ag", "Ag", "Ag", "Ag", "Ag", "Ag", "Ag", "Ag", "Ag", "Ag", "Ag", "Ag"], "cell": [[8.707596, -2.902532, 0.0], [2.902532, 8.707596, 0.0], [2.322026, 1.161013, 21.199068]], "positions": [[11.027345, 4.087806, 16.894802], [5.197636, 4.173393, 17.159243], [5.30211, 7.013422, 17.162245], [2.238498, 1.185876, 17.168071], [11.024772, 1.118106, 17.16959], [12.458146, 5.515486, 19.148149], [6.666277, 5.547226, 19.21819], [9.587823, 2.672519, 19.160789], [3.794924, 2.622049, 19.148752], [3.733809, 5.567759, 19.14766], [-0.00764, 0.030555, 0.017679], [8.710643, 0.029015, 0.017592], [8.707465, 2.936491, 0.033974], [5.21087, 4.089763, 21.201056], [2.88506, 5.837149, 0.017824], [1.461846, 1.511324, 2.085001], [10.185273, 1.460363, 2.085054], [10.121865, 4.407045, 2.086528], [4.327015, 4.353622, 2.076794], [7.246794, 1.477319, 2.013761], [2.895868, 2.926355, 4.341306], [2.881303, 5.911468, 4.070353], [11.681567, 5.847816, 4.069716], [8.621856, 0.018976, 4.065794], [8.708212, 2.853204, 4.064892], [4.290908, 7.318497, 14.672182], [9.572839, -0.268924, 14.948965], [9.059678, 3.699045, 14.694615], [11.387868, 2.088869, 14.674996], [4.875151, 3.139059, 14.674918], [9.291277, 1.713596, 12.683302], [2.863844, 2.914334, 12.674536], [11.034219, 4.066447, 12.616158], [4.679536, 5.223401, 12.681473], [12.762936, 6.440206, 12.685081], [11.320303, 2.039414, 10.609099], [4.93103, 3.205679, 10.606523], [4.351784, 7.26898, 10.621888], [9.565921, -0.277919, 10.59434], [8.993246, 3.762662, 10.599602], [4.636599, 5.269837, 8.534763], [1.151003, 0.554865, 8.536165], [9.248461, 1.752942, 8.535282], [2.896661, 2.912492, 8.608132], [11.061035, 4.069758, 8.546618], [9.625387, -0.336446, 6.551787], [9.049089, 3.840338, 6.557824], [2.550639, 4.88945, 6.552574], [4.871214, 3.255045, 6.556893], [4.345491, 7.27109, 6.280683], [5.214084, 1.18772, 16.893982], [11.013548, 7.077889, 17.168935], [8.19604, 1.207746, 17.163831], [8.040562, 4.085302, 17.170133], [8.13342, 6.916818, 17.171458], [6.646269, 2.613334, 19.147765], [9.569981, -0.255306, 19.221478], [6.688203, 8.478094, 19.159754], [9.604088, 5.521606, 19.150535], [6.636283, -0.237688, 19.150169], [5.796429, 2.933039, 0.016972], [5.808069, 5.832597, 0.016442], [2.900453, 0.034109, 0.034101], [11.016837, 6.991967, 21.20131], [5.785537, 0.032646, 0.018584], [7.266354, 4.413551, 2.084475], [7.282442, 7.263346, 2.085364], [4.316239, 1.502846, 2.086844], [7.229627, -1.450735, 2.076456], [4.344755, 7.281376, 2.015269], [8.700765, 5.829783, 4.342681], [5.785647, 0.104133, 4.070529], [5.87538, 2.942425, 4.067729], [5.717911, 5.821022, 4.069458], [2.905245, -0.052813, 4.065192], [7.194646, 1.512071, 14.671621], [6.656142, 5.523422, 14.961927], [3.229251, 0.830823, 14.67641], [8.458268, 7.919601, 14.684399], [10.684921, 6.051087, 14.689526], [6.359079, 7.534039, 12.680609], [8.657586, 5.814111, 12.683131], [5.207548, 1.170194, 12.612406], [7.579922, -0.562129, 12.686608], [6.958358, 3.509241, 12.682772], [5.50082, -0.849426, 10.597011], [10.746167, 6.118729, 10.60086], [7.256347, 1.46109, 10.624017], [6.652662, 5.517626, 10.58531], [3.173406, 0.875297, 10.607029], [7.539374, -0.529022, 8.536481], [6.957051, 3.450814, 8.538644], [6.337984, 7.561192, 8.536439], [8.702373, 5.814462, 8.609711], [5.250301, 1.170048, 8.544725], [6.725308, 5.466145, 6.55538], [3.239746, 0.939194, 6.555049], [5.448677, -0.914526, 6.555536], [10.673672, 6.160048, 6.559379], [7.248829, 1.466239, 6.279882]]}, "relaxed_by_dft_angstrom": {"symbols": ["Ag", "Ag", "Ag", "Ag", "Ag", "Ag", "Ag", "Ag", "Ag", "Ag", "Ag", "Ag", "Ag", "Ag", "Ag", "Ag", "Ag", "Ag", "Ag", "Ag", "Ag", "Ag", "Ag", "Ag", "Ag", "Ag", "Ag", "Ag", "Ag", "Ag", "Ag", "Ag", "Ag", "Ag", "Ag", "Ag", "Ag", "Ag", "Ag", "Ag", "Ag", "Ag", "Ag", "Ag", "Ag", "Ag", "Ag", "Ag", "Ag", "Ag", "Ag", "Ag", "Ag", "Ag", "Ag", "Ag", "Ag", "Ag", "Ag", "Ag", "Ag", "Ag", "Ag", "Ag", "Ag", "Ag", "Ag", "Ag", "Ag", "Ag", "Ag", "Ag", "Ag", "Ag", "Ag", "Ag", "Ag", "Ag", "Ag", "Ag", "Ag", "Cd", "Ag", "Ag", "Ag", "Ag", "Ag", "Ag", "Ag", "Ag", "Ag", "Ag", "Ag", "Ag", "Ag", "Ag", "Ag", "Ag", "Ag", "Ag"], "cell": [[8.707596, -2.902532, 0.0], [2.902532, 8.707596, 0.0], [2.322026, 1.161013, 21.199068]], "positions": [[11.027345, 4.087806, 16.894802], [5.197636, 4.173393, 17.159243], [5.30211, 7.013422, 17.162245], [2.238498, 1.185876, 17.168071], [11.024772, 1.118106, 17.16959], [12.458146, 5.515486, 19.148149], [6.666277, 5.547226, 19.21819], [9.587823, 2.672519, 19.160789], [3.794924, 2.622049, 19.148752], [3.733809, 5.567759, 19.14766], [-0.00764, 0.030555, 0.017679], [8.710643, 0.029015, 0.017592], [8.707465, 2.936491, 0.033974], [5.21087, 4.089763, 21.201056], [2.88506, 5.837149, 0.017824], [1.461846, 1.511324, 2.085001], [10.185273, 1.460363, 2.085054], [10.121865, 4.407045, 2.086528], [4.327015, 4.353622, 2.076794], [7.246794, 1.477319, 2.013761], [2.895868, 2.926355, 4.341306], [2.881303, 5.911468, 4.070353], [11.681567, 5.847816, 4.069716], [8.621856, 0.018976, 4.065794], [8.708212, 2.853204, 4.064892], [4.290908, 7.318497, 14.672182], [9.572839, -0.268924, 14.948965], [9.059678, 3.699045, 14.694615], [11.387868, 2.088869, 14.674996], [4.875151, 3.139059, 14.674918], [9.291277, 1.713596, 12.683302], [2.863844, 2.914334, 12.674536], [11.034219, 4.066447, 12.616158], [4.679536, 5.223401, 12.681473], [12.762936, 6.440206, 12.685081], [11.320303, 2.039414, 10.609099], [4.93103, 3.205679, 10.606523], [4.351784, 7.26898, 10.621888], [9.565921, -0.277919, 10.59434], [8.993246, 3.762662, 10.599602], [4.636599, 5.269837, 8.534763], [1.151003, 0.554865, 8.536165], [9.248461, 1.752942, 8.535282], [2.896661, 2.912492, 8.608132], [11.061035, 4.069758, 8.546618], [9.625387, -0.336446, 6.551787], [9.049089, 3.840338, 6.557824], [2.550639, 4.88945, 6.552574], [4.871214, 3.255045, 6.556893], [4.345491, 7.27109, 6.280683], [5.214084, 1.18772, 16.893982], [11.013548, 7.077889, 17.168935], [8.19604, 1.207746, 17.163831], [8.040562, 4.085302, 17.170133], [8.13342, 6.916818, 17.171458], [6.646269, 2.613334, 19.147765], [9.569981, -0.255306, 19.221478], [6.688203, 8.478094, 19.159754], [9.604088, 5.521606, 19.150535], [6.636283, -0.237688, 19.150169], [5.796429, 2.933039, 0.016972], [5.808069, 5.832597, 0.016442], [2.900453, 0.034109, 0.034101], [11.016837, 6.991967, 21.20131], [5.785537, 0.032646, 0.018584], [7.266354, 4.413551, 2.084475], [7.282442, 7.263346, 2.085364], [4.316239, 1.502846, 2.086844], [7.229627, -1.450735, 2.076456], [4.344755, 7.281376, 2.015269], [8.700765, 5.829783, 4.342681], [5.785647, 0.104133, 4.070529], [5.87538, 2.942425, 4.067729], [5.717911, 5.821022, 4.069458], [2.905245, -0.052813, 4.065192], [7.194646, 1.512071, 14.671621], [6.656142, 5.523422, 14.961927], [3.229251, 0.830823, 14.67641], [8.458268, 7.919601, 14.684399], [10.684921, 6.051087, 14.689526], [6.359079, 7.534039, 12.680609], [8.657586, 5.814111, 12.683131], [5.207548, 1.170194, 12.612406], [7.579922, -0.562129, 12.686608], [6.958358, 3.509241, 12.682772], [5.50082, -0.849426, 10.597011], [10.746167, 6.118729, 10.60086], [7.256347, 1.46109, 10.624017], [6.652662, 5.517626, 10.58531], [3.173406, 0.875297, 10.607029], [7.539374, -0.529022, 8.536481], [6.957051, 3.450814, 8.538644], [6.337984, 7.561192, 8.536439], [8.702373, 5.814462, 8.609711], [5.250301, 1.170048, 8.544725], [6.725308, 5.466145, 6.55538], [3.239746, 0.939194, 6.555049], [5.448677, -0.914526, 6.555536], [10.673672, 6.160048, 6.559379], [7.248829, 1.466239, 6.279882]]}}], "run_times": ["r²SCAN equation of state in the DFT code (1 atoms): 14 s on 16 vCPUs (Intel Xeon).", "vibrations with the learned potential PET-OMat (108 atoms): 63 s on 16 vCPUs (Intel Xeon).", "search for sites, and vibrations, with the learned potential PET-OMat, 4 runs (88 to 108 atoms): 96 to 209 s each on 16 vCPUs (AMD EPYC).", "r²SCAN relaxation, 15 runs (88 to 108 atoms): 119 to 1,279 s each on 16 vCPUs (AMD EPYC, Intel Xeon).", "search for the boundary's structure with the learned potential PET-OMat, 3 runs (88 to 100 atoms): 48 to 56 s each on 16 vCPUs (Intel Xeon)."]}